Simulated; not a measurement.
{"material": "Ti in Mo at 550 K", "family": "solutes at the grain boundaries of liners, plugs and other chip metals", "design": {"metal": "Mo", "solute": "Ti", "kelvin": 550}, "subject": "A solute's segregation to high-angle grain boundaries of a metal", "method": "The DFT code: r²SCAN with PAW at 420 eV and Gaussian smearing of 0.2 eV, extrapolated to none, with spin where the host is Co, and a starting spin on solutes that may keep one. One solute lies in a crystal of 96 to 128 atoms, or at one of three high-angle boundaries in a periodic bicrystal of 80 to 112. The learned potential PET-OMat (or PET-MAD, for Ti, and for O and F in Co, Mo and W) picks up to four sites at each, and DFT relaxes them. The boundaries' widths, the harmonic vibrations and the thermal expansion come from such a potential. White and Coghlan's isotherm combines the sites. Each energy is corrected, from DFT's stress, for the strain that the cell would release if the grain could swell or the boundary widen. The boundary's stiffness is the potential's.", "check_against_measurements": {"summary": "No usable free energy of one solute was found measured in any of these metals, so the checks are on others. On fourteen pairs in Cu, Ni, Al, Pt and Nb, the change between two solutes was 0.28 eV off, against 0.46 for predicting no change, and on ten in Fe it was 0.55 against 0.35, mostly since P and S were 1.1 and 0.7 eV too strong, with nearly every large change in the right direction. The measured values were about 0.6 of ours, so the error grows with the strength. Four pairs in hcp metals were checked, which is too few for a verdict. Ca and Y in Mg (−0.37 and −0.25 eV) were near the −0.32 and −0.27 that we derived from single boundaries' profiles (Mouhib 2024, whose own value from the peak is about −0.16, and Robson 2016). Co and Cr in Zr were too strong by 1.2 and 0.5 eV, against tracer diffusion's −0.07 and 0 (Corvalán Moya 2007), and the cause is unchecked. In an as-grown Ru film, which needn't be at equilibrium, one impurity that segregates in our calculation wasn't enriched at the boundaries (Wang and co-workers). Nothing checks the deepest site or the added volume, and the clean boundaries' energies, which the reports print, failed a check against hot metals, by threefold in W and Mo.", "properties": {"free energy of segregation to the boundaries": {"bar": "unchecked", "least_change_taken_as_resolved": "0.7 eV"}}, "failed": {"a clean boundary's energy": "an error in a change of 0.60 in the logarithm, against a bar of 0.30 and 0.50 for predicting no change"}}, "limits": "Three ordered boundaries stand for a polycrystal's. The sites fill independently, so solutes neither attract nor repel one another, beyond their own images 5 to 10 Å away. Whether the solute would dissolve or precipitate isn't tested. A site is set aside if the boundary rebuilds around it and stays so without the solute. In the small cell one grain can slide about 1 Å towards a solute. Such sites are kept, and their number is rough. A solute with no preference comes out near −0.05 eV, since the sites that are counted can make several monolayers. The boundaries in Ti, hcp Co and Au include twins or other boundaries of low energy, since some that are more general rebuild in the potential. r²SCAN in the DFT code gives hcp Co a fault of −75 mJ/m², against a measured 27 (Korner 1983), and magnetises Pd, which is held nonmagnetic here. The causes are unchecked. A solute with spin starts from one state in each cell, and no lower one is sought. In test cells of non-magnetic metals, of which only Cu's had a grain boundary, other starts lowered none by more than 0.13 eV, except Co in Au (0.7 eV). At the twist boundaries of Ti and hcp Co, the k-mesh lacks some of the cell's symmetry along its long axis, which the DFT code may warn of. The effect wasn't measured.", "values": [{"property": "volume that one dissolved atom adds", "value": -0.261, "unit": "Å³"}, {"property": "free energy of segregation to the boundaries", "value": 0.032, "unit": "eV"}, {"property": "segregation energy at the deepest site that was calculated", "value": 0.005, "unit": "eV"}], "free_energy_of_segregation_eV_by_kelvin": {"400": 0.054, "500": 0.04, "600": 0.025, "700": 0.009, "800": -0.007, "900": -0.023}, "report": "Mo is bcc here, with a = 3.151 Å and a bulk modulus of 271 GPa.\nIn the grain, Ti (in place of one Mo, 14 neighbours at 2.74–3.14 Å and the next at 4.46) changes the volume by -0.26 Å³, or -2% of one Mo atom's. The learned potential PET-OMat relaxed that cell, and r²SCAN's forces on it were too small to ask for a further step.\nThe energy to move one Ti from the grain to each site, without vibrations, so that a negative one attracts it. The learned potential PET-OMat picked and first relaxed these sites, and r²SCAN in the DFT code relaxed them further wherever its forces asked for that. A site's number names a place in that clean boundary, and is the same for every solute in this metal. Its count can take in other sites that are nearly alike.\n  Σ3(111) tilt, clean 2.05 J/m² at 0 K:\n    +0.12 eV, counted as 11.6 sites/nm² (in place of one Mo, 0.1 Å from site 2, 13 neighbours at 2.69–3.28 Å and the next at 3.76)\n    +0.13 eV, counted as 11.6 sites/nm² (in place of one Mo, 0.0 Å from site 5, with like sites only 2.75 Å apart, 14 neighbours at 2.74–3.15 Å and the next at 4.34)\n    +0.17 eV, counted as 11.6 sites/nm² (in place of one Mo, 0.0 Å from site 4, 14 neighbours at 2.75–3.15 Å and the next at 4.45)\n  Σ5(310) tilt, clean 1.83 J/m² at 0 K:\n    +0.14 eV, counted as 6.4 sites/nm² (in place of one Mo, 0.0 Å from site 1, 14 neighbours at 2.65–3.29 Å and the next at 4.18)\n    +0.14 eV, counted as 12.7 sites/nm² (in place of one Mo, 0.1 Å from site 2, with like sites only 2.54 Å apart, 13 neighbours at 2.54–3.27 Å and the next at 3.88)\n    +0.14 eV, counted as 12.7 sites/nm² (in place of one Mo, 0.0 Å from site 4, 14 neighbours at 2.64–3.27 Å and the next at 4.33)\n  Σ5(210) tilt, clean 2.24 J/m² at 0 K:\n    +0.01 eV, counted as 4.5 sites/nm² (in place of one Mo, 0.2 Å from site 2, 16 neighbours at 2.81–3.62 Å and the next at 4.53)\n    +0.07 eV, counted as 4.5 sites/nm² (in place of one Mo, 0.1 Å from site 7, 14 neighbours at 2.68–3.26 Å and the next at 4.18)\n    +0.10 eV, counted as 4.5 sites/nm² (in place of one Mo, 0.0 Å from site 11, 14 neighbours at 2.65–3.22 Å and the next at 4.17)\nTo the three boundaries together, at 550 K and a quarter of a monolayer, the free energy of segregation is +0.03 eV. It would be +0.08 without the vibrations and thermal expansion, which are the learned potential's, on the structures that it relaxed.", "cells": [{"cell": "clean grain", "k_mesh": [6, 6, 6], "energy_eV": -635852.1504372944, "stress_GPa": [[0.0661, 0.0, -0.0], [0.0, 0.0661, 0.0], [-0.0, 0.0, 0.0661]], "total_site_moment_bohr_magnetons": 0.0, "start_made_by": "the ideal lattice", "start_angstrom": {"symbols": ["Mo", "Mo", "Mo", "Mo", "Mo", "Mo", "Mo", "Mo", "Mo", "Mo", "Mo", "Mo", "Mo", "Mo", "Mo", "Mo", "Mo", "Mo", "Mo", "Mo", "Mo", "Mo", "Mo", "Mo", "Mo", "Mo", "Mo", "Mo", "Mo", "Mo", "Mo", "Mo", "Mo", "Mo", "Mo", "Mo", "Mo", "Mo", "Mo", "Mo", "Mo", "Mo", "Mo", "Mo", "Mo", "Mo", "Mo", "Mo", "Mo", "Mo", "Mo", "Mo", "Mo", "Mo", "Mo", "Mo", "Mo", "Mo", "Mo", "Mo", "Mo", "Mo", "Mo", "Mo", "Mo", "Mo", "Mo", "Mo", "Mo", "Mo", "Mo", "Mo", "Mo", "Mo", "Mo", "Mo", "Mo", "Mo", "Mo", "Mo", "Mo", "Mo", "Mo", "Mo", "Mo", "Mo", "Mo", "Mo", "Mo", "Mo", "Mo", "Mo", "Mo", "Mo", "Mo", "Mo", "Mo", "Mo", "Mo", "Mo", "Mo", "Mo", "Mo", "Mo", "Mo", "Mo", "Mo", "Mo", "Mo", "Mo", "Mo", "Mo", "Mo", "Mo", "Mo", "Mo", "Mo", "Mo", "Mo", "Mo", "Mo", "Mo", "Mo", "Mo", "Mo", "Mo", "Mo", "Mo"], "cell": [[12.6044, 0.0, 0.0], [0.0, 12.6044, 0.0], [0.0, 0.0, 12.6044]], "positions": [[0.0, 0.0, 0.0], [1.57555, 1.57555, 1.57555], [0.0, 0.0, 3.1511], [1.57555, 1.57555, 4.72665], [0.0, 0.0, 6.3022], [1.57555, 1.57555, 7.87775], [0.0, 0.0, 9.4533], [1.57555, 1.57555, 11.02885], [0.0, 3.1511, 0.0], [1.57555, 4.72665, 1.57555], [0.0, 3.1511, 3.1511], [1.57555, 4.72665, 4.72665], [0.0, 3.1511, 6.3022], [1.57555, 4.72665, 7.87775], [0.0, 3.1511, 9.4533], [1.57555, 4.72665, 11.02885], [0.0, 6.3022, 0.0], [1.57555, 7.87775, 1.57555], [0.0, 6.3022, 3.1511], [1.57555, 7.87775, 4.72665], [0.0, 6.3022, 6.3022], [1.57555, 7.87775, 7.87775], [0.0, 6.3022, 9.4533], [1.57555, 7.87775, 11.02885], [0.0, 9.4533, 0.0], [1.57555, 11.02885, 1.57555], [0.0, 9.4533, 3.1511], [1.57555, 11.02885, 4.72665], [0.0, 9.4533, 6.3022], [1.57555, 11.02885, 7.87775], [0.0, 9.4533, 9.4533], [1.57555, 11.02885, 11.02885], [3.1511, 0.0, 0.0], [4.72665, 1.57555, 1.57555], [3.1511, 0.0, 3.1511], [4.72665, 1.57555, 4.72665], [3.1511, 0.0, 6.3022], [4.72665, 1.57555, 7.87775], [3.1511, 0.0, 9.4533], [4.72665, 1.57555, 11.02885], [3.1511, 3.1511, 0.0], [4.72665, 4.72665, 1.57555], [3.1511, 3.1511, 3.1511], [4.72665, 4.72665, 4.72665], [3.1511, 3.1511, 6.3022], [4.72665, 4.72665, 7.87775], [3.1511, 3.1511, 9.4533], [4.72665, 4.72665, 11.02885], [3.1511, 6.3022, 0.0], [4.72665, 7.87775, 1.57555], [3.1511, 6.3022, 3.1511], [4.72665, 7.87775, 4.72665], [3.1511, 6.3022, 6.3022], [4.72665, 7.87775, 7.87775], [3.1511, 6.3022, 9.4533], [4.72665, 7.87775, 11.02885], [3.1511, 9.4533, 0.0], [4.72665, 11.02885, 1.57555], [3.1511, 9.4533, 3.1511], [4.72665, 11.02885, 4.72665], [3.1511, 9.4533, 6.3022], [4.72665, 11.02885, 7.87775], [3.1511, 9.4533, 9.4533], [4.72665, 11.02885, 11.02885], [6.3022, 0.0, 0.0], [7.87775, 1.57555, 1.57555], [6.3022, 0.0, 3.1511], [7.87775, 1.57555, 4.72665], [6.3022, 0.0, 6.3022], [7.87775, 1.57555, 7.87775], [6.3022, 0.0, 9.4533], [7.87775, 1.57555, 11.02885], [6.3022, 3.1511, 0.0], [7.87775, 4.72665, 1.57555], [6.3022, 3.1511, 3.1511], [7.87775, 4.72665, 4.72665], [6.3022, 3.1511, 6.3022], [7.87775, 4.72665, 7.87775], [6.3022, 3.1511, 9.4533], [7.87775, 4.72665, 11.02885], [6.3022, 6.3022, 0.0], [7.87775, 7.87775, 1.57555], [6.3022, 6.3022, 3.1511], [7.87775, 7.87775, 4.72665], [6.3022, 6.3022, 6.3022], [7.87775, 7.87775, 7.87775], [6.3022, 6.3022, 9.4533], [7.87775, 7.87775, 11.02885], [6.3022, 9.4533, 0.0], [7.87775, 11.02885, 1.57555], [6.3022, 9.4533, 3.1511], [7.87775, 11.02885, 4.72665], [6.3022, 9.4533, 6.3022], [7.87775, 11.02885, 7.87775], [6.3022, 9.4533, 9.4533], [7.87775, 11.02885, 11.02885], [9.4533, 0.0, 0.0], [11.02885, 1.57555, 1.57555], [9.4533, 0.0, 3.1511], [11.02885, 1.57555, 4.72665], [9.4533, 0.0, 6.3022], [11.02885, 1.57555, 7.87775], [9.4533, 0.0, 9.4533], [11.02885, 1.57555, 11.02885], [9.4533, 3.1511, 0.0], [11.02885, 4.72665, 1.57555], [9.4533, 3.1511, 3.1511], [11.02885, 4.72665, 4.72665], [9.4533, 3.1511, 6.3022], [11.02885, 4.72665, 7.87775], [9.4533, 3.1511, 9.4533], [11.02885, 4.72665, 11.02885], [9.4533, 6.3022, 0.0], [11.02885, 7.87775, 1.57555], [9.4533, 6.3022, 3.1511], [11.02885, 7.87775, 4.72665], [9.4533, 6.3022, 6.3022], [11.02885, 7.87775, 7.87775], [9.4533, 6.3022, 9.4533], [11.02885, 7.87775, 11.02885], [9.4533, 9.4533, 0.0], [11.02885, 11.02885, 1.57555], [9.4533, 9.4533, 3.1511], [11.02885, 11.02885, 4.72665], [9.4533, 9.4533, 6.3022], [11.02885, 11.02885, 7.87775], [9.4533, 9.4533, 9.4533], [11.02885, 11.02885, 11.02885]]}, "relaxed_by_dft_angstrom": {"symbols": ["Mo", "Mo", "Mo", "Mo", "Mo", "Mo", "Mo", "Mo", "Mo", "Mo", "Mo", "Mo", "Mo", "Mo", "Mo", "Mo", "Mo", "Mo", "Mo", "Mo", "Mo", "Mo", "Mo", "Mo", "Mo", "Mo", "Mo", "Mo", "Mo", "Mo", "Mo", "Mo", "Mo", "Mo", "Mo", "Mo", "Mo", "Mo", "Mo", "Mo", "Mo", "Mo", "Mo", "Mo", "Mo", "Mo", "Mo", "Mo", "Mo", "Mo", "Mo", "Mo", "Mo", "Mo", "Mo", "Mo", "Mo", "Mo", "Mo", "Mo", "Mo", "Mo", "Mo", "Mo", "Mo", "Mo", "Mo", "Mo", "Mo", "Mo", "Mo", "Mo", "Mo", "Mo", "Mo", "Mo", "Mo", "Mo", "Mo", "Mo", "Mo", "Mo", "Mo", "Mo", "Mo", "Mo", "Mo", "Mo", "Mo", "Mo", "Mo", "Mo", "Mo", "Mo", "Mo", "Mo", "Mo", "Mo", "Mo", "Mo", "Mo", "Mo", "Mo", "Mo", "Mo", "Mo", "Mo", "Mo", "Mo", "Mo", "Mo", "Mo", "Mo", "Mo", "Mo", "Mo", "Mo", "Mo", "Mo", "Mo", "Mo", "Mo", "Mo", "Mo", "Mo", "Mo", "Mo", "Mo"], "cell": [[12.6044, 0.0, 0.0], [0.0, 12.6044, 0.0], [0.0, 0.0, 12.6044]], "positions": [[0.0, 0.0, 0.0], [1.57555, 1.57555, 1.57555], [0.0, 0.0, 3.1511], [1.57555, 1.57555, 4.72665], [0.0, 0.0, 6.3022], [1.57555, 1.57555, 7.87775], [0.0, 0.0, 9.4533], [1.57555, 1.57555, 11.02885], [0.0, 3.1511, 0.0], [1.57555, 4.72665, 1.57555], [0.0, 3.1511, 3.1511], [1.57555, 4.72665, 4.72665], [0.0, 3.1511, 6.3022], [1.57555, 4.72665, 7.87775], [0.0, 3.1511, 9.4533], [1.57555, 4.72665, 11.02885], [0.0, 6.3022, 0.0], [1.57555, 7.87775, 1.57555], [0.0, 6.3022, 3.1511], [1.57555, 7.87775, 4.72665], [0.0, 6.3022, 6.3022], [1.57555, 7.87775, 7.87775], [0.0, 6.3022, 9.4533], [1.57555, 7.87775, 11.02885], [0.0, 9.4533, 0.0], [1.57555, 11.02885, 1.57555], [0.0, 9.4533, 3.1511], [1.57555, 11.02885, 4.72665], [0.0, 9.4533, 6.3022], [1.57555, 11.02885, 7.87775], [0.0, 9.4533, 9.4533], [1.57555, 11.02885, 11.02885], [3.1511, 0.0, 0.0], [4.72665, 1.57555, 1.57555], [3.1511, 0.0, 3.1511], [4.72665, 1.57555, 4.72665], [3.1511, 0.0, 6.3022], [4.72665, 1.57555, 7.87775], [3.1511, 0.0, 9.4533], [4.72665, 1.57555, 11.02885], [3.1511, 3.1511, 0.0], [4.72665, 4.72665, 1.57555], [3.1511, 3.1511, 3.1511], [4.72665, 4.72665, 4.72665], [3.1511, 3.1511, 6.3022], [4.72665, 4.72665, 7.87775], [3.1511, 3.1511, 9.4533], [4.72665, 4.72665, 11.02885], [3.1511, 6.3022, 0.0], [4.72665, 7.87775, 1.57555], [3.1511, 6.3022, 3.1511], [4.72665, 7.87775, 4.72665], [3.1511, 6.3022, 6.3022], [4.72665, 7.87775, 7.87775], [3.1511, 6.3022, 9.4533], [4.72665, 7.87775, 11.02885], [3.1511, 9.4533, 0.0], [4.72665, 11.02885, 1.57555], [3.1511, 9.4533, 3.1511], [4.72665, 11.02885, 4.72665], [3.1511, 9.4533, 6.3022], [4.72665, 11.02885, 7.87775], [3.1511, 9.4533, 9.4533], [4.72665, 11.02885, 11.02885], [6.3022, 0.0, 0.0], [7.87775, 1.57555, 1.57555], [6.3022, 0.0, 3.1511], [7.87775, 1.57555, 4.72665], [6.3022, 0.0, 6.3022], [7.87775, 1.57555, 7.87775], [6.3022, 0.0, 9.4533], [7.87775, 1.57555, 11.02885], [6.3022, 3.1511, 0.0], [7.87775, 4.72665, 1.57555], [6.3022, 3.1511, 3.1511], [7.87775, 4.72665, 4.72665], [6.3022, 3.1511, 6.3022], [7.87775, 4.72665, 7.87775], [6.3022, 3.1511, 9.4533], [7.87775, 4.72665, 11.02885], [6.3022, 6.3022, 0.0], [7.87775, 7.87775, 1.57555], [6.3022, 6.3022, 3.1511], [7.87775, 7.87775, 4.72665], [6.3022, 6.3022, 6.3022], [7.87775, 7.87775, 7.87775], [6.3022, 6.3022, 9.4533], [7.87775, 7.87775, 11.02885], [6.3022, 9.4533, 0.0], [7.87775, 11.02885, 1.57555], [6.3022, 9.4533, 3.1511], [7.87775, 11.02885, 4.72665], [6.3022, 9.4533, 6.3022], [7.87775, 11.02885, 7.87775], [6.3022, 9.4533, 9.4533], [7.87775, 11.02885, 11.02885], [9.4533, 0.0, 0.0], [11.02885, 1.57555, 1.57555], [9.4533, 0.0, 3.1511], [11.02885, 1.57555, 4.72665], [9.4533, 0.0, 6.3022], [11.02885, 1.57555, 7.87775], [9.4533, 0.0, 9.4533], [11.02885, 1.57555, 11.02885], [9.4533, 3.1511, 0.0], [11.02885, 4.72665, 1.57555], [9.4533, 3.1511, 3.1511], [11.02885, 4.72665, 4.72665], [9.4533, 3.1511, 6.3022], [11.02885, 4.72665, 7.87775], [9.4533, 3.1511, 9.4533], [11.02885, 4.72665, 11.02885], [9.4533, 6.3022, 0.0], [11.02885, 7.87775, 1.57555], [9.4533, 6.3022, 3.1511], [11.02885, 7.87775, 4.72665], [9.4533, 6.3022, 6.3022], [11.02885, 7.87775, 7.87775], [9.4533, 6.3022, 9.4533], [11.02885, 7.87775, 11.02885], [9.4533, 9.4533, 0.0], [11.02885, 11.02885, 1.57555], [9.4533, 9.4533, 3.1511], [11.02885, 11.02885, 4.72665], [9.4533, 9.4533, 6.3022], [11.02885, 11.02885, 7.87775], [9.4533, 9.4533, 9.4533], [11.02885, 11.02885, 11.02885]]}}, {"cell": "grain with one Ti", "site": "in place of one Mo, 14 neighbours at 2.74–3.14 Å and the next at 4.46", "energy_from_the_grain_eV": 0.0, "k_mesh": [6, 6, 6], "energy_eV": -633389.8203504459, "stress_GPa": [[0.1014, -0.0, -0.0], [-0.0, 0.1014, -0.0], [-0.0, -0.0, 0.1014]], "total_site_moment_bohr_magnetons": 0.0, "start_made_by": "relaxation in the learned potential PET-OMat", "start_angstrom": {"symbols": ["Ti", "Mo", "Mo", "Mo", "Mo", "Mo", "Mo", "Mo", "Mo", "Mo", "Mo", "Mo", "Mo", "Mo", "Mo", "Mo", "Mo", "Mo", "Mo", "Mo", "Mo", "Mo", "Mo", "Mo", "Mo", "Mo", "Mo", "Mo", "Mo", "Mo", "Mo", "Mo", "Mo", "Mo", "Mo", "Mo", "Mo", "Mo", "Mo", "Mo", "Mo", "Mo", "Mo", "Mo", "Mo", "Mo", "Mo", "Mo", "Mo", "Mo", "Mo", "Mo", "Mo", "Mo", "Mo", "Mo", "Mo", "Mo", "Mo", "Mo", "Mo", "Mo", "Mo", "Mo", "Mo", "Mo", "Mo", "Mo", "Mo", "Mo", "Mo", "Mo", "Mo", "Mo", "Mo", "Mo", "Mo", "Mo", "Mo", "Mo", "Mo", "Mo", "Mo", "Mo", "Mo", "Mo", "Mo", "Mo", "Mo", "Mo", "Mo", "Mo", "Mo", "Mo", "Mo", "Mo", "Mo", "Mo", "Mo", "Mo", "Mo", "Mo", "Mo", "Mo", "Mo", "Mo", "Mo", "Mo", "Mo", "Mo", "Mo", "Mo", "Mo", "Mo", "Mo", "Mo", "Mo", "Mo", "Mo", "Mo", "Mo", "Mo", "Mo", "Mo", "Mo", "Mo", "Mo", "Mo"], "cell": [[12.6044, 0.0, 0.0], [0.0, 12.6044, 0.0], [0.0, 0.0, 12.6044]], "positions": [[0.000457, 0.001355, 0.004553], [1.581673, 1.582571, 1.585768], [0.000457, 0.001355, 3.145528], [1.575652, 1.57655, 4.733357], [0.000457, 0.001355, 6.306753], [1.575652, 1.57655, 7.880148], [0.000457, 0.001355, 9.467977], [1.581673, 1.582571, 11.027737], [0.000457, 3.142331, 0.004553], [1.575652, 4.73016, 1.579747], [0.000457, 3.153677, 3.156875], [1.575969, 4.72782, 4.731017], [0.000457, 3.152395, 6.306753], [1.575969, 4.72782, 7.882489], [0.000457, 3.153677, 9.456631], [1.575652, 4.73016, 11.033758], [0.000457, 6.303555, 0.004553], [1.575652, 7.876951, 1.579747], [0.000457, 6.303555, 3.155592], [1.575969, 7.879291, 4.731017], [0.000457, 6.303555, 6.306753], [1.575969, 7.879291, 7.882489], [0.000457, 6.303555, 9.457914], [1.575652, 7.876951, 11.033758], [0.000457, 9.46478, 0.004553], [1.581673, 11.02454, 1.585768], [0.000457, 9.453433, 3.156875], [1.575652, 11.030561, 4.733357], [0.000457, 9.454716, 6.306753], [1.575652, 11.030561, 7.880148], [0.000457, 9.453433, 9.456631], [1.581673, 11.02454, 11.027737], [3.141433, 0.001355, 0.004553], [4.729262, 1.57655, 1.579747], [3.152779, 0.001355, 3.156875], [4.726921, 1.576868, 4.731017], [3.151496, 0.001355, 6.306753], [4.726921, 1.576868, 7.882489], [3.152779, 0.001355, 9.456631], [4.729262, 1.57655, 11.033758], [3.152779, 3.153677, 0.004553], [4.726921, 4.72782, 1.580065], [3.147541, 3.148439, 3.151636], [4.727648, 4.728546, 4.731743], [3.150672, 3.15157, 6.306753], [4.727648, 4.728546, 7.881762], [3.147541, 3.148439, 9.461869], [4.726921, 4.72782, 11.033441], [3.151496, 6.303555, 0.004553], [4.726921, 7.879291, 1.580065], [3.150672, 6.303555, 3.154767], [4.727648, 7.878565, 4.731743], [3.15194, 6.303555, 6.306753], [4.727648, 7.878565, 7.881762], [3.150672, 6.303555, 9.458738], [4.726921, 7.879291, 11.033441], [3.152779, 9.453433, 0.004553], [4.729262, 11.030561, 1.579747], [3.147541, 9.458672, 3.151636], [4.726921, 11.030243, 4.731017], [3.150672, 9.455541, 6.306753], [4.726921, 11.030243, 7.882489], [3.147541, 9.458672, 9.461869], [4.729262, 11.030561, 11.033758], [6.302657, 0.001355, 0.004553], [7.876053, 1.57655, 1.579747], [6.302657, 0.001355, 3.155592], [7.878393, 1.576868, 4.731017], [6.302657, 0.001355, 6.306753], [7.878393, 1.576868, 7.882489], [6.302657, 0.001355, 9.457914], [7.876053, 1.57655, 11.033758], [6.302657, 3.152395, 0.004553], [7.878393, 4.72782, 1.580065], [6.302657, 3.15157, 3.154767], [7.877667, 4.728546, 4.731743], [6.302657, 3.152838, 6.306753], [7.877667, 4.728546, 7.881762], [6.302657, 3.15157, 9.458738], [7.878393, 4.72782, 11.033441], [6.302657, 6.303555, 0.004553], [7.878393, 7.879291, 1.580065], [6.302657, 6.303555, 3.156036], [7.877667, 7.878565, 4.731743], [6.302657, 6.303555, 6.306753], [7.877667, 7.878565, 7.881762], [6.302657, 6.303555, 9.45747], [7.878393, 7.879291, 11.033441], [6.302657, 9.454716, 0.004553], [7.876053, 11.030561, 1.579747], [6.302657, 9.455541, 3.154767], [7.878393, 11.030243, 4.731017], [6.302657, 9.454272, 6.306753], [7.878393, 11.030243, 7.882489], [6.302657, 9.455541, 9.458738], [7.876053, 11.030561, 11.033758], [9.463882, 0.001355, 0.004553], [11.023641, 1.582571, 1.585768], [9.452535, 0.001355, 3.156875], [11.029663, 1.57655, 4.733357], [9.453818, 0.001355, 6.306753], [11.029663, 1.57655, 7.880148], [9.452535, 0.001355, 9.456631], [11.023641, 1.582571, 11.027737], [9.452535, 3.153677, 0.004553], [11.029663, 4.73016, 1.579747], [9.457774, 3.148439, 3.151636], [11.029345, 4.72782, 4.731017], [9.454643, 3.15157, 6.306753], [11.029345, 4.72782, 7.882489], [9.457774, 3.148439, 9.461869], [11.029663, 4.73016, 11.033758], [9.453818, 6.303555, 0.004553], [11.029663, 7.876951, 1.579747], [9.454643, 6.303555, 3.154767], [11.029345, 7.879291, 4.731017], [9.453374, 6.303555, 6.306753], [11.029345, 7.879291, 7.882489], [9.454643, 6.303555, 9.458738], [11.029663, 7.876951, 11.033758], [9.452535, 9.453433, 0.004553], [11.023641, 11.02454, 1.585768], [9.457774, 9.458672, 3.151636], [11.029663, 11.030561, 4.733357], [9.454643, 9.455541, 6.306753], [11.029663, 11.030561, 7.880148], [9.457774, 9.458672, 9.461869], [11.023641, 11.02454, 11.027737]]}, "relaxed_by_dft_angstrom": {"symbols": ["Ti", "Mo", "Mo", "Mo", "Mo", "Mo", "Mo", "Mo", "Mo", "Mo", "Mo", "Mo", "Mo", "Mo", "Mo", "Mo", "Mo", "Mo", "Mo", "Mo", "Mo", "Mo", "Mo", "Mo", "Mo", "Mo", "Mo", "Mo", "Mo", "Mo", "Mo", "Mo", "Mo", "Mo", "Mo", "Mo", "Mo", "Mo", "Mo", "Mo", "Mo", "Mo", "Mo", "Mo", "Mo", "Mo", "Mo", "Mo", "Mo", "Mo", "Mo", "Mo", "Mo", "Mo", "Mo", "Mo", "Mo", "Mo", "Mo", "Mo", "Mo", "Mo", "Mo", "Mo", "Mo", "Mo", "Mo", "Mo", "Mo", "Mo", "Mo", "Mo", "Mo", "Mo", "Mo", "Mo", "Mo", "Mo", "Mo", "Mo", "Mo", "Mo", "Mo", "Mo", "Mo", "Mo", "Mo", "Mo", "Mo", "Mo", "Mo", "Mo", "Mo", "Mo", "Mo", "Mo", "Mo", "Mo", "Mo", "Mo", "Mo", "Mo", "Mo", "Mo", "Mo", "Mo", "Mo", "Mo", "Mo", "Mo", "Mo", "Mo", "Mo", "Mo", "Mo", "Mo", "Mo", "Mo", "Mo", "Mo", "Mo", "Mo", "Mo", "Mo", "Mo", "Mo", "Mo", "Mo"], "cell": [[12.6044, 0.0, 0.0], [0.0, 12.6044, 0.0], [0.0, 0.0, 12.6044]], "positions": [[0.000457, 0.001355, 0.004553], [1.581673, 1.582571, 1.585768], [0.000457, 0.001355, 3.145528], [1.575652, 1.57655, 4.733357], [0.000457, 0.001355, 6.306753], [1.575652, 1.57655, 7.880148], [0.000457, 0.001355, 9.467977], [1.581673, 1.582571, 11.027737], [0.000457, 3.142331, 0.004553], [1.575652, 4.73016, 1.579747], [0.000457, 3.153677, 3.156875], [1.575969, 4.72782, 4.731017], [0.000457, 3.152395, 6.306753], [1.575969, 4.72782, 7.882489], [0.000457, 3.153677, 9.456631], [1.575652, 4.73016, 11.033758], [0.000457, 6.303555, 0.004553], [1.575652, 7.876951, 1.579747], [0.000457, 6.303555, 3.155592], [1.575969, 7.879291, 4.731017], [0.000457, 6.303555, 6.306753], [1.575969, 7.879291, 7.882489], [0.000457, 6.303555, 9.457914], [1.575652, 7.876951, 11.033758], [0.000457, 9.46478, 0.004553], [1.581673, 11.02454, 1.585768], [0.000457, 9.453433, 3.156875], [1.575652, 11.030561, 4.733357], [0.000457, 9.454716, 6.306753], [1.575652, 11.030561, 7.880148], [0.000457, 9.453433, 9.456631], [1.581673, 11.02454, 11.027737], [3.141433, 0.001355, 0.004553], [4.729262, 1.57655, 1.579747], [3.152779, 0.001355, 3.156875], [4.726921, 1.576868, 4.731017], [3.151496, 0.001355, 6.306753], [4.726921, 1.576868, 7.882489], [3.152779, 0.001355, 9.456631], [4.729262, 1.57655, 11.033758], [3.152779, 3.153677, 0.004553], [4.726921, 4.72782, 1.580065], [3.147541, 3.148439, 3.151636], [4.727648, 4.728546, 4.731743], [3.150672, 3.15157, 6.306753], [4.727648, 4.728546, 7.881762], [3.147541, 3.148439, 9.461869], [4.726921, 4.72782, 11.033441], [3.151496, 6.303555, 0.004553], [4.726921, 7.879291, 1.580065], [3.150672, 6.303555, 3.154767], [4.727648, 7.878565, 4.731743], [3.15194, 6.303555, 6.306753], [4.727648, 7.878565, 7.881762], [3.150672, 6.303555, 9.458738], [4.726921, 7.879291, 11.033441], [3.152779, 9.453433, 0.004553], [4.729262, 11.030561, 1.579747], [3.147541, 9.458672, 3.151636], [4.726921, 11.030243, 4.731017], [3.150672, 9.455541, 6.306753], [4.726921, 11.030243, 7.882489], [3.147541, 9.458672, 9.461869], [4.729262, 11.030561, 11.033758], [6.302657, 0.001355, 0.004553], [7.876053, 1.57655, 1.579747], [6.302657, 0.001355, 3.155592], [7.878393, 1.576868, 4.731017], [6.302657, 0.001355, 6.306753], [7.878393, 1.576868, 7.882489], [6.302657, 0.001355, 9.457914], [7.876053, 1.57655, 11.033758], [6.302657, 3.152395, 0.004553], [7.878393, 4.72782, 1.580065], [6.302657, 3.15157, 3.154767], [7.877667, 4.728546, 4.731743], [6.302657, 3.152838, 6.306753], [7.877667, 4.728546, 7.881762], [6.302657, 3.15157, 9.458738], [7.878393, 4.72782, 11.033441], [6.302657, 6.303555, 0.004553], [7.878393, 7.879291, 1.580065], [6.302657, 6.303555, 3.156036], [7.877667, 7.878565, 4.731743], [6.302657, 6.303555, 6.306753], [7.877667, 7.878565, 7.881762], [6.302657, 6.303555, 9.45747], [7.878393, 7.879291, 11.033441], [6.302657, 9.454716, 0.004553], [7.876053, 11.030561, 1.579747], [6.302657, 9.455541, 3.154767], [7.878393, 11.030243, 4.731017], [6.302657, 9.454272, 6.306753], [7.878393, 11.030243, 7.882489], [6.302657, 9.455541, 9.458738], [7.876053, 11.030561, 11.033758], [9.463882, 0.001355, 0.004553], [11.023642, 1.582571, 1.585768], [9.452535, 0.001355, 3.156875], [11.029663, 1.57655, 4.733357], [9.453818, 0.001355, 6.306753], [11.029663, 1.57655, 7.880148], [9.452535, 0.001355, 9.456631], [11.023642, 1.582571, 11.027737], [9.452535, 3.153677, 0.004553], [11.029663, 4.73016, 1.579747], [9.457774, 3.148439, 3.151636], [11.029345, 4.72782, 4.731017], [9.454643, 3.15157, 6.306753], [11.029345, 4.72782, 7.882489], [9.457774, 3.148439, 9.461869], [11.029663, 4.73016, 11.033758], [9.453818, 6.303555, 0.004553], [11.029663, 7.876951, 1.579747], [9.454643, 6.303555, 3.154767], [11.029345, 7.879291, 4.731017], [9.453374, 6.303555, 6.306753], [11.029345, 7.879291, 7.882489], [9.454643, 6.303555, 9.458738], [11.029663, 7.876951, 11.033758], [9.452535, 9.453433, 0.004553], [11.023642, 11.02454, 1.585768], [9.457774, 9.458672, 3.151636], [11.029663, 11.030561, 4.733357], [9.454643, 9.455541, 6.306753], [11.029663, 11.030561, 7.880148], [9.457774, 9.458672, 9.461869], [11.023642, 11.02454, 11.027737]]}}, {"cell": "clean Σ3(111) tilt boundary", "k_mesh": [5, 5, 2], "energy_eV": -476871.49597638065, "stress_GPa": [[2.1327, -0.0106, -0.0031], [-0.0106, 2.119, -0.0477], [-0.0031, -0.0477, 0.9486]], "total_site_moment_bohr_magnetons": 0.0, "start_made_by": "relaxation in the learned potential PET-OMat", "start_angstrom": {"symbols": ["Mo", "Mo", "Mo", "Mo", "Mo", "Mo", "Mo", "Mo", "Mo", "Mo", "Mo", "Mo", "Mo", "Mo", "Mo", "Mo", "Mo", "Mo", "Mo", "Mo", "Mo", "Mo", "Mo", "Mo", "Mo", "Mo", "Mo", "Mo", "Mo", "Mo", "Mo", "Mo", "Mo", "Mo", "Mo", "Mo", "Mo", "Mo", "Mo", "Mo", "Mo", "Mo", "Mo", "Mo", "Mo", "Mo", "Mo", "Mo", "Mo", "Mo", "Mo", "Mo", "Mo", "Mo", "Mo", "Mo", "Mo", "Mo", "Mo", "Mo", "Mo", "Mo", "Mo", "Mo", "Mo", "Mo", "Mo", "Mo", "Mo", "Mo", "Mo", "Mo", "Mo", "Mo", "Mo", "Mo", "Mo", "Mo", "Mo", "Mo", "Mo", "Mo", "Mo", "Mo", "Mo", "Mo", "Mo", "Mo", "Mo", "Mo", "Mo", "Mo", "Mo", "Mo", "Mo", "Mo"], "cell": [[8.912657, 0.0, 0.0], [4.456328, 7.718587, 0.0], [-1.931076, 0.771859, 22.430559]], "positions": [[-0.902626, 1.562331, 17.290466], [1.399694, 2.72393, 18.512611], [3.628939, 4.012371, 19.229863], [-0.82497, 1.433999, 20.139424], [1.400977, 2.724007, 21.103054], [3.631038, 4.007791, 21.969558], [1.105023, 0.664023, 0.485486], [3.335085, 1.947806, 1.35199], [5.561031, 3.237814, 2.315621], [1.107122, 0.659443, 3.225182], [3.336367, 1.947883, 3.942433], [5.638687, 3.109482, 5.164578], [1.254547, 2.976905, 16.066221], [5.712955, 8.122096, 15.34456], [3.481143, 1.694458, 14.435229], [1.254851, 2.977047, 13.47698], [5.709964, 8.125701, 12.613772], [3.482292, 1.692371, 11.679407], [1.25377, 2.979443, 10.775637], [1.254262, 0.405406, 9.841272], [3.48121, 1.694767, 8.978065], [1.254918, 2.977355, 8.019815], [1.25127, 0.409011, 7.110484], [3.481514, 1.694908, 6.388823], [1.325538, 5.421625, 17.290466], [3.627858, 6.583223, 18.512611], [5.857103, 7.871664, 19.229863], [1.403195, 5.293293, 20.139424], [3.629141, 6.5833, 21.103054], [5.859202, 7.867084, 21.969558], [3.333187, 4.523316, 0.485486], [5.563249, 5.8071, 1.35199], [7.789195, 7.097108, 2.315621], [3.335286, 4.518736, 3.225182], [5.564531, 5.807177, 3.942433], [7.866851, 6.968776, 5.164578], [3.482712, 6.836199, 16.066221], [3.484791, 4.262803, 15.34456], [5.709307, 5.553752, 14.435229], [3.483015, 6.83634, 13.47698], [3.4818, 4.266408, 12.613772], [5.710456, 5.551664, 11.679407], [3.481934, 6.838736, 10.775637], [3.482426, 4.264699, 9.841272], [5.709375, 5.55406, 8.978065], [3.483082, 6.836649, 8.019815], [3.479435, 4.268304, 7.110484], [5.709678, 5.554202, 6.388823], [3.553702, 1.562331, 17.290466], [5.856023, 2.72393, 18.512611], [8.085267, 4.012371, 19.229863], [3.631359, 1.433999, 20.139424], [5.857305, 2.724007, 21.103054], [8.087367, 4.007791, 21.969558], [5.561351, 0.664023, 0.485486], [7.791413, 1.947806, 1.35199], [10.017359, 3.237814, 2.315621], [5.56345, 0.659443, 3.225182], [7.792695, 1.947883, 3.942433], [10.095016, 3.109482, 5.164578], [5.710876, 2.976905, 16.066221], [10.169283, 8.122096, 15.34456], [7.937472, 1.694458, 14.435229], [5.711179, 2.977047, 13.47698], [10.166292, 8.125701, 12.613772], [7.93862, 1.692371, 11.679407], [5.710098, 2.979443, 10.775637], [5.71059, 0.405406, 9.841272], [7.937539, 1.694767, 8.978065], [5.711246, 2.977355, 8.019815], [5.707599, 0.409011, 7.110484], [7.937842, 1.694908, 6.388823], [5.781867, 5.421625, 17.290466], [8.084187, 6.583223, 18.512611], [10.313432, 7.871664, 19.229863], [5.859523, 5.293293, 20.139424], [8.085469, 6.5833, 21.103054], [10.315531, 7.867084, 21.969558], [7.789516, 4.523316, 0.485486], [10.019577, 5.8071, 1.35199], [12.245523, 7.097108, 2.315621], [7.791615, 4.518736, 3.225182], [10.020859, 5.807177, 3.942433], [12.32318, 6.968776, 5.164578], [7.93904, 6.836199, 16.066221], [7.941119, 4.262803, 15.34456], [10.165636, 5.553752, 14.435229], [7.939343, 6.83634, 13.47698], [7.938128, 4.266408, 12.613772], [10.166784, 5.551664, 11.679407], [7.938262, 6.838736, 10.775637], [7.938754, 4.264699, 9.841272], [10.165703, 5.55406, 8.978065], [7.93941, 6.836649, 8.019815], [7.935763, 4.268304, 7.110484], [10.166006, 5.554202, 6.388823]]}, "relaxed_by_dft_angstrom": {"symbols": ["Mo", "Mo", "Mo", "Mo", "Mo", "Mo", "Mo", "Mo", "Mo", "Mo", "Mo", "Mo", "Mo", "Mo", "Mo", "Mo", "Mo", "Mo", "Mo", "Mo", "Mo", "Mo", "Mo", "Mo", "Mo", "Mo", "Mo", "Mo", "Mo", "Mo", "Mo", "Mo", "Mo", "Mo", "Mo", "Mo", "Mo", "Mo", "Mo", "Mo", "Mo", "Mo", "Mo", "Mo", "Mo", "Mo", "Mo", "Mo", "Mo", "Mo", "Mo", "Mo", "Mo", "Mo", "Mo", "Mo", "Mo", "Mo", "Mo", "Mo", "Mo", "Mo", "Mo", "Mo", "Mo", "Mo", "Mo", "Mo", "Mo", "Mo", "Mo", "Mo", "Mo", "Mo", "Mo", "Mo", "Mo", "Mo", "Mo", "Mo", "Mo", "Mo", "Mo", "Mo", "Mo", "Mo", "Mo", "Mo", "Mo", "Mo", "Mo", "Mo", "Mo", "Mo", "Mo", "Mo"], "cell": [[8.912657, 0.0, 0.0], [4.456328, 7.718587, 0.0], [-1.931076, 0.771859, 22.430559]], "positions": [[-0.900266, 1.562659, 17.299248], [1.403379, 2.722577, 18.505559], [3.626514, 4.017454, 19.21225], [-0.82319, 1.432791, 20.157596], [1.39836, 2.728034, 21.085466], [3.630454, 4.008203, 21.99138], [1.105607, 0.66361, 0.463664], [3.337702, 1.943779, 1.369579], [5.559251, 3.239023, 2.297448], [1.109548, 0.654359, 3.242795], [3.332682, 1.949237, 3.949485], [5.636327, 3.109155, 5.155797], [1.253321, 2.978602, 16.075356], [5.714002, 8.118224, 15.353528], [3.479322, 1.69687, 14.428457], [1.25583, 2.973703, 13.498294], [5.709014, 8.126909, 12.601157], [3.481327, 1.693572, 11.690782], [1.254734, 2.978241, 10.764262], [1.255211, 0.404198, 9.853887], [3.480231, 1.69811, 8.95675], [1.256739, 2.974943, 8.026587], [1.250223, 0.412883, 7.101516], [3.48274, 1.693211, 6.379689], [1.327898, 5.421952, 17.299248], [3.631543, 6.58187, 18.505559], [5.854678, 7.876748, 19.21225], [1.404974, 5.292084, 20.157596], [3.626524, 6.587328, 21.085466], [5.858618, 7.867497, 21.99138], [3.333771, 4.522904, 0.463664], [5.565866, 5.803073, 1.369579], [7.787415, 7.098316, 2.297448], [3.337712, 4.513653, 3.242795], [5.560846, 5.80853, 3.949485], [7.864491, 6.968448, 5.155797], [3.481485, 6.837896, 16.075356], [3.485838, 4.258931, 15.353528], [5.707486, 5.556164, 14.428457], [3.483994, 6.832996, 13.498294], [3.48085, 4.267615, 12.601157], [5.709491, 5.552866, 11.690782], [3.482898, 6.837535, 10.764262], [3.483375, 4.263492, 9.853887], [5.708395, 5.557404, 8.95675], [3.484903, 6.834237, 8.026587], [3.478387, 4.272176, 7.101516], [5.710904, 5.552505, 6.379689], [3.556062, 1.562659, 17.299248], [5.859707, 2.722577, 18.505559], [8.082842, 4.017454, 19.21225], [3.633139, 1.432791, 20.157596], [5.854688, 2.728034, 21.085466], [8.086783, 4.008203, 21.99138], [5.561936, 0.66361, 0.463664], [7.79403, 1.943779, 1.369579], [10.01558, 3.239023, 2.297448], [5.565876, 0.654359, 3.242795], [7.789011, 1.949237, 3.949485], [10.092656, 3.109155, 5.155797], [5.70965, 2.978602, 16.075356], [10.17033, 8.118224, 15.353528], [7.935651, 1.69687, 14.428457], [5.712159, 2.973703, 13.498294], [10.165342, 8.126909, 12.601157], [7.937656, 1.693572, 11.690782], [5.711063, 2.978241, 10.764262], [5.71154, 0.404198, 9.853887], [7.936559, 1.69811, 8.95675], [5.713068, 2.974943, 8.026587], [5.706552, 0.412883, 7.101516], [7.939069, 1.693211, 6.379689], [5.784226, 5.421952, 17.299248], [8.087871, 6.58187, 18.505559], [10.311006, 7.876748, 19.21225], [5.861303, 5.292084, 20.157596], [8.082852, 6.587328, 21.085466], [10.314947, 7.867497, 21.99138], [7.7901, 4.522904, 0.463664], [10.022194, 5.803073, 1.369579], [12.243744, 7.098316, 2.297448], [7.79404, 4.513653, 3.242795], [10.017175, 5.80853, 3.949485], [12.32082, 6.968448, 5.155797], [7.937814, 6.837896, 16.075356], [7.942166, 4.258931, 15.353528], [10.163815, 5.556164, 14.428457], [7.940323, 6.832996, 13.498294], [7.937178, 4.267615, 12.601157], [10.16582, 5.552866, 11.690782], [7.939227, 6.837535, 10.764262], [7.939704, 4.263492, 9.853887], [10.164723, 5.557404, 8.95675], [7.941232, 6.834237, 8.026587], [7.934716, 4.272176, 7.101516], [10.167233, 5.552505, 6.379689]]}}, {"cell": "Σ3(111) tilt boundary with one Ti", "site": "in place of one Mo, 0.1 Å from site 2, 13 neighbours at 2.69–3.28 Å and the next at 3.76", "energy_from_the_grain_eV": 0.122, "k_mesh": [5, 5, 2], "energy_eV": -474409.0441311708, "stress_GPa": [[2.0921, 0.0025, -0.0825], [0.0025, 2.0452, 0.0403], [-0.0825, 0.0403, 0.9238]], "total_site_moment_bohr_magnetons": 0.0, "start_made_by": "relaxation in the learned potential PET-OMat", "start_angstrom": {"symbols": ["Mo", "Mo", "Mo", "Mo", "Mo", "Mo", "Mo", "Mo", "Mo", "Mo", "Mo", "Mo", "Mo", "Mo", "Mo", "Mo", "Mo", "Mo", "Mo", "Mo", "Mo", "Mo", "Mo", "Mo", "Mo", "Mo", "Mo", "Mo", "Mo", "Mo", "Mo", "Mo", "Mo", "Mo", "Mo", "Mo", "Mo", "Mo", "Mo", "Mo", "Mo", "Mo", "Mo", "Mo", "Mo", "Mo", "Mo", "Mo", "Mo", "Mo", "Mo", "Mo", "Mo", "Mo", "Mo", "Mo", "Mo", "Mo", "Mo", "Mo", "Mo", "Mo", "Mo", "Mo", "Mo", "Mo", "Mo", "Mo", "Mo", "Mo", "Ti", "Mo", "Mo", "Mo", "Mo", "Mo", "Mo", "Mo", "Mo", "Mo", "Mo", "Mo", "Mo", "Mo", "Mo", "Mo", "Mo", "Mo", "Mo", "Mo", "Mo", "Mo", "Mo", "Mo", "Mo", "Mo"], "cell": [[8.912657, 0.0, 0.0], [4.456328, 7.718587, 0.0], [-1.931076, 0.771859, 22.430559]], "positions": [[-0.898309, 1.56694, 17.30505], [1.402518, 2.735442, 18.511215], [3.62569, 4.030055, 19.217916], [-0.824702, 1.445823, 20.164995], [1.396118, 2.741487, 21.090653], [3.628424, 4.022184, 21.997523], [1.102863, 0.678438, 0.471115], [3.334891, 1.957973, 1.375855], [5.556545, 3.257116, 2.301094], [1.106606, 0.672704, 3.256543], [3.343698, 1.959794, 3.945963], [5.633518, 3.121723, 5.169907], [1.255219, 2.975982, 16.077611], [5.716122, 8.115262, 15.357329], [3.484903, 1.691198, 14.430135], [1.258759, 2.969512, 13.504496], [5.712237, 8.123727, 12.603475], [3.481733, 1.690326, 11.696664], [1.258871, 2.971983, 10.758361], [1.259368, 0.401315, 9.865609], [3.506067, 1.681164, 8.944567], [1.260265, 2.97083, 8.055909], [1.254724, 0.405442, 7.122484], [3.445263, 1.710993, 6.370099], [1.329064, 5.425339, 17.304738], [3.63107, 6.594533, 18.512261], [5.853709, 7.889304, 19.218198], [1.403303, 5.305191, 20.164899], [3.624378, 6.600743, 21.09196], [5.856154, 7.880615, 21.998113], [3.329675, 4.536481, 0.470638], [5.563049, 5.8175, 1.376497], [7.782406, 7.110844, 2.303938], [3.330705, 4.526767, 3.254175], [5.557608, 5.82292, 3.950914], [7.855633, 6.975437, 5.174234], [3.48333, 6.835468, 16.079887], [3.48808, 4.256305, 15.357308], [5.710058, 5.552109, 14.43157], [3.485696, 6.829432, 13.502375], [3.482631, 4.262, 12.603134], [5.713031, 5.547611, 11.696941], [3.489763, 6.830506, 10.766056], [3.48606, 4.256452, 9.864061], [5.713342, 5.550481, 8.958817], [3.496692, 6.824953, 8.035393], [3.486355, 4.269762, 7.118072], [5.714684, 5.551358, 6.374032], [3.556416, 1.566931, 17.304838], [5.85924, 2.734997, 18.511951], [8.081742, 4.030102, 19.219033], [3.631587, 1.445737, 20.164514], [5.852574, 2.74135, 21.091793], [8.084695, 4.021373, 21.999264], [5.559622, 0.676966, 0.468259], [7.791188, 1.958066, 1.37712], [10.012022, 3.253915, 2.313665], [5.562896, 0.668423, 3.248455], [7.77158, 1.95976, 3.953565], [10.096923, 3.108353, 5.188053], [5.711408, 2.976817, 16.079824], [10.172461, 8.115671, 15.364568], [7.935095, 1.691246, 14.430373], [5.715062, 2.968309, 13.502133], [10.168813, 8.121954, 12.589993], [7.944262, 1.690642, 11.696527], [5.714677, 2.975922, 10.765448], [5.715801, 0.398604, 9.877511], [7.920344, 1.682221, 8.947553], [5.716385, 2.977444, 8.027974], [5.714556, 0.401506, 7.005506], [7.982872, 1.708491, 6.370083], [5.78553, 5.425908, 17.304088], [8.087333, 6.59469, 18.512241], [10.310229, 7.889154, 19.218208], [5.860095, 5.304914, 20.164953], [8.080652, 6.600632, 21.092398], [10.313203, 7.880629, 21.998529], [7.789384, 4.536141, 0.471048], [10.019257, 5.816972, 1.37871], [12.24233, 7.111411, 2.305079], [7.795337, 4.526385, 3.255858], [10.014142, 5.838418, 3.961769], [12.335175, 6.969188, 5.178313], [7.939306, 6.835355, 16.079863], [7.944243, 4.256279, 15.357202], [10.166229, 5.555558, 14.430539], [7.944329, 6.829422, 13.50231], [7.941897, 4.261965, 12.602849], [10.16907, 5.543716, 11.696528], [7.940038, 6.830787, 10.765997], [7.944508, 4.257148, 9.863063], [10.168456, 5.572659, 8.951069], [7.937895, 6.826134, 8.032816], [7.935932, 4.270029, 7.114864], [10.172573, 5.50936, 6.371839]]}, "relaxed_by_dft_angstrom": {"symbols": ["Mo", "Mo", "Mo", "Mo", "Mo", "Mo", "Mo", "Mo", "Mo", "Mo", "Mo", "Mo", "Mo", "Mo", "Mo", "Mo", "Mo", "Mo", "Mo", "Mo", "Mo", "Mo", "Mo", "Mo", "Mo", "Mo", "Mo", "Mo", "Mo", "Mo", "Mo", "Mo", "Mo", "Mo", "Mo", "Mo", "Mo", "Mo", "Mo", "Mo", "Mo", "Mo", "Mo", "Mo", "Mo", "Mo", "Mo", "Mo", "Mo", "Mo", "Mo", "Mo", "Mo", "Mo", "Mo", "Mo", "Mo", "Mo", "Mo", "Mo", "Mo", "Mo", "Mo", "Mo", "Mo", "Mo", "Mo", "Mo", "Mo", "Mo", "Ti", "Mo", "Mo", "Mo", "Mo", "Mo", "Mo", "Mo", "Mo", "Mo", "Mo", "Mo", "Mo", "Mo", "Mo", "Mo", "Mo", "Mo", "Mo", "Mo", "Mo", "Mo", "Mo", "Mo", "Mo", "Mo"], "cell": [[8.912657, 0.0, 0.0], [4.456328, 7.718587, 0.0], [-1.931076, 0.771859, 22.430559]], "positions": [[-0.896748, 1.56817, 17.303623], [1.3954, 2.743748, 18.511], [3.621098, 4.037789, 19.212764], [-0.830211, 1.454681, 20.163472], [1.39293, 2.748263, 21.087501], [3.623683, 4.031366, 21.995578], [1.09729, 0.690914, 0.46894], [3.326841, 1.967893, 1.369985], [5.549555, 3.272686, 2.295976], [1.099012, 0.685128, 3.258954], [3.344889, 1.964103, 3.930435], [5.632491, 3.122793, 5.175849], [1.260724, 2.967067, 16.076383], [5.720671, 8.109425, 15.36459], [3.492093, 1.682254, 14.427213], [1.262898, 2.964462, 13.507494], [5.715972, 8.117456, 12.604289], [3.484248, 1.685742, 11.700107], [1.26507, 2.963738, 10.764887], [1.264149, 0.395492, 9.87052], [3.515672, 1.673188, 8.943374], [1.267998, 2.961508, 8.068771], [1.260539, 0.39428, 7.126207], [3.440096, 1.706895, 6.359761], [1.328454, 5.424481, 17.303957], [3.622914, 6.604203, 18.513913], [5.848186, 7.895397, 19.214871], [1.397863, 5.313003, 20.163252], [3.619847, 6.607613, 21.092091], [5.849893, 7.887393, 21.995573], [3.321209, 4.544435, 0.468471], [5.557873, 5.82487, 1.379058], [7.773804, 7.119169, 2.298845], [3.320196, 4.535165, 3.260544], [5.548798, 5.835857, 3.944836], [7.857536, 6.976304, 5.182517], [3.491723, 6.825083, 16.081375], [3.492333, 4.249701, 15.363773], [5.715126, 5.544636, 14.42914], [3.487803, 6.825887, 13.506012], [3.485966, 4.256372, 12.603551], [5.717341, 5.542197, 11.698044], [3.497131, 6.823069, 10.768633], [3.491657, 4.250575, 9.86846], [5.717201, 5.545109, 8.961418], [3.502277, 6.818457, 8.042909], [3.496551, 4.262492, 7.122177], [5.723051, 5.541087, 6.366136], [3.553452, 1.568229, 17.303156], [5.853109, 2.740866, 18.510376], [8.076044, 4.036656, 19.21764], [3.625859, 1.45428, 20.163677], [5.846914, 2.74842, 21.089664], [8.078538, 4.030433, 21.996404], [5.55336, 0.686077, 0.466608], [7.788493, 1.967801, 1.373485], [10.002494, 3.265873, 2.324121], [5.554514, 0.677954, 3.227068], [7.752911, 1.960654, 3.943018], [10.097946, 3.100132, 5.223546], [5.716769, 2.970931, 16.078807], [10.177327, 8.109354, 15.382374], [7.938064, 1.682315, 14.42757], [5.719142, 2.960381, 13.504677], [10.173384, 8.115354, 12.584821], [7.951573, 1.686218, 11.700389], [5.718586, 2.974142, 10.767591], [5.720709, 0.392307, 9.87955], [7.921727, 1.676117, 8.949602], [5.722248, 2.971471, 8.03009], [5.727347, 0.382011, 6.971503], [8.003533, 1.707506, 6.361636], [5.785301, 5.426651, 17.30233], [8.082705, 6.603044, 18.511626], [10.304456, 7.896465, 19.219442], [5.854463, 5.312799, 20.160986], [8.075905, 6.60839, 21.09043], [10.309126, 7.888067, 21.994854], [7.78484, 4.545011, 0.469195], [10.014235, 5.821802, 1.375443], [12.236634, 7.120558, 2.297167], [7.788875, 4.536144, 3.264159], [10.009616, 5.859767, 3.956063], [12.331073, 6.973001, 5.180027], [7.941964, 6.825213, 16.079604], [7.948631, 4.249663, 15.363116], [10.171455, 5.550626, 14.428305], [7.951022, 6.826082, 13.505394], [7.947587, 4.255508, 12.602514], [10.173815, 5.534744, 11.70076], [7.941103, 6.823639, 10.768018], [7.948595, 4.251051, 9.867015], [10.172596, 5.56781, 8.956388], [7.941793, 6.818772, 8.038521], [7.93801, 4.262871, 7.119842], [10.178293, 5.482427, 6.365113]]}}, {"cell": "Σ3(111) tilt boundary with one Ti", "site": "in place of one Mo, 0.0 Å from site 5, with like sites only 2.75 Å apart, 14 neighbours at 2.74–3.15 Å and the next at 4.34", "energy_from_the_grain_eV": 0.126, "k_mesh": [5, 5, 2], "energy_eV": -474409.0398987077, "stress_GPa": [[2.1801, -0.0043, -0.0188], [-0.0043, 2.1707, -0.0223], [-0.0188, -0.0223, 0.9637]], "total_site_moment_bohr_magnetons": 0.0, "start_made_by": "relaxation in the learned potential PET-OMat", "start_angstrom": {"symbols": ["Mo", "Mo", "Mo", "Mo", "Mo", "Mo", "Mo", "Mo", "Mo", "Mo", "Mo", "Mo", "Mo", "Mo", "Mo", "Mo", "Mo", "Mo", "Mo", "Mo", "Mo", "Mo", "Mo", "Mo", "Mo", "Mo", "Mo", "Mo", "Mo", "Mo", "Mo", "Mo", "Mo", "Mo", "Mo", "Mo", "Mo", "Mo", "Mo", "Mo", "Mo", "Mo", "Mo", "Mo", "Mo", "Mo", "Mo", "Mo", "Mo", "Mo", "Mo", "Mo", "Mo", "Mo", "Mo", "Mo", "Mo", "Mo", "Mo", "Mo", "Mo", "Mo", "Mo", "Mo", "Mo", "Mo", "Mo", "Mo", "Mo", "Mo", "Mo", "Mo", "Mo", "Mo", "Mo", "Mo", "Mo", "Mo", "Mo", "Mo", "Mo", "Mo", "Mo", "Mo", "Mo", "Mo", "Mo", "Mo", "Mo", "Mo", "Mo", "Ti", "Mo", "Mo", "Mo", "Mo"], "cell": [[8.912657, 0.0, 0.0], [4.456328, 7.718587, 0.0], [-1.931076, 0.771859, 22.430559]], "positions": [[-0.899199, 1.566895, 17.302707], [1.408458, 2.730339, 18.510039], [3.631486, 4.024574, 19.216623], [-0.81834, 1.43982, 20.162207], [1.402859, 2.735352, 21.089499], [3.635248, 4.015025, 21.995709], [1.110113, 0.670624, 0.468046], [3.342228, 1.951205, 1.374611], [5.563362, 3.246248, 2.301242], [1.113231, 0.661484, 3.247701], [3.336972, 1.95726, 3.954613], [5.633302, 3.113285, 5.152762], [1.25017, 2.98014, 16.080347], [5.711781, 8.119435, 15.358802], [3.476841, 1.697368, 14.433991], [1.25692, 2.972423, 13.503019], [5.703026, 8.124937, 12.610496], [3.479125, 1.694182, 11.689785], [1.264124, 2.971914, 10.772561], [1.253699, 0.405465, 9.861003], [3.477948, 1.698704, 8.954901], [1.240778, 2.984284, 8.039255], [1.253553, 0.417069, 7.103336], [3.479664, 1.69578, 6.38725], [1.328164, 5.425031, 17.302938], [3.636829, 6.589042, 18.511115], [5.859787, 7.884262, 19.216553], [1.409871, 5.299467, 20.162442], [3.631118, 6.594682, 21.089895], [5.8636, 7.874763, 21.995607], [3.338467, 4.530231, 0.46812], [5.57011, 5.810553, 1.373511], [7.792019, 7.106443, 2.300797], [3.342328, 4.522467, 3.248106], [5.568384, 5.815479, 3.953446], [7.864321, 6.975332, 5.151452], [3.478571, 6.839831, 16.082131], [3.483527, 4.260351, 15.359202], [5.7038, 5.557195, 14.437869], [3.481552, 6.833793, 13.501409], [3.47864, 4.272266, 12.610513], [5.711885, 5.551093, 11.692503], [3.480649, 6.837916, 10.775271], [3.48113, 4.263428, 9.861224], [5.701546, 5.561425, 8.957369], [3.483, 6.835393, 8.048166], [3.47683, 4.266866, 7.104506], [5.699652, 5.558961, 6.384016], [3.557359, 1.565876, 17.303159], [5.864516, 2.730099, 18.510436], [8.08797, 4.024946, 19.216291], [3.638272, 1.439841, 20.162571], [5.859308, 2.735278, 21.089585], [8.091971, 4.015081, 21.995731], [5.567014, 0.67059, 0.468186], [7.798446, 1.951085, 1.373862], [10.020915, 3.246086, 2.301352], [5.571851, 0.661456, 3.248189], [7.793704, 1.96088, 3.955577], [10.096806, 3.112535, 5.152967], [5.707057, 2.980216, 16.080556], [10.167983, 8.119376, 15.358927], [7.933059, 1.695553, 14.437931], [5.706285, 2.972335, 13.503063], [10.166947, 8.125108, 12.610401], [7.935463, 1.699391, 11.692797], [5.69788, 2.971984, 10.772661], [5.708758, 0.405557, 9.86097], [7.934592, 1.693508, 8.958315], [5.723469, 2.983846, 8.03869], [5.699193, 0.417422, 7.103408], [7.936125, 1.685104, 6.383025], [5.786474, 5.424856, 17.302843], [8.093078, 6.589919, 18.510628], [10.316366, 7.884099, 19.216511], [5.866393, 5.299211, 20.162222], [8.087421, 6.594688, 21.089664], [10.319732, 7.874475, 21.996042], [7.794977, 4.529946, 0.467123], [10.02662, 5.810492, 1.373819], [12.248119, 7.105878, 2.304196], [7.798438, 4.521027, 3.244007], [10.017742, 5.814989, 3.954642], [12.322991, 6.970382, 5.164557], [7.934846, 6.839002, 16.080568], [7.940031, 4.259993, 15.35027], [10.162892, 5.55731, 14.43801], [7.938251, 6.838089, 13.503152], [7.935516, 4.267627, 12.613067], [10.159091, 5.550902, 11.692624], [7.937232, 6.851039, 10.772421], [7.937296, 4.265531, 9.878103], [10.16799, 5.56122, 8.957508], [7.93879, 6.820358, 8.037812], [7.934009, 4.273113, 7.080186], [10.17485, 5.559809, 6.383611]]}, "relaxed_by_dft_angstrom": {"symbols": ["Mo", "Mo", "Mo", "Mo", "Mo", "Mo", "Mo", "Mo", "Mo", "Mo", "Mo", "Mo", "Mo", "Mo", "Mo", "Mo", "Mo", "Mo", "Mo", "Mo", "Mo", "Mo", "Mo", "Mo", "Mo", "Mo", "Mo", "Mo", "Mo", "Mo", "Mo", "Mo", "Mo", "Mo", "Mo", "Mo", "Mo", "Mo", "Mo", "Mo", "Mo", "Mo", "Mo", "Mo", "Mo", "Mo", "Mo", "Mo", "Mo", "Mo", "Mo", "Mo", "Mo", "Mo", "Mo", "Mo", "Mo", "Mo", "Mo", "Mo", "Mo", "Mo", "Mo", "Mo", "Mo", "Mo", "Mo", "Mo", "Mo", "Mo", "Mo", "Mo", "Mo", "Mo", "Mo", "Mo", "Mo", "Mo", "Mo", "Mo", "Mo", "Mo", "Mo", "Mo", "Mo", "Mo", "Mo", "Mo", "Mo", "Mo", "Mo", "Ti", "Mo", "Mo", "Mo", "Mo"], "cell": [[8.912657, 0.0, 0.0], [4.456328, 7.718587, 0.0], [-1.931076, 0.771859, 22.430559]], "positions": [[-0.899852, 1.568048, 17.300659], [1.406375, 2.732301, 18.513864], [3.630341, 4.026227, 19.215086], [-0.819598, 1.441902, 20.162518], [1.401812, 2.737316, 21.089692], [3.633881, 4.017418, 21.996318], [1.108148, 0.672978, 0.467728], [3.341184, 1.953059, 1.376119], [5.56128, 3.248355, 2.30064], [1.108727, 0.662678, 3.251117], [3.335602, 1.959453, 3.954599], [5.63052, 3.11252, 5.150143], [1.25092, 2.977586, 16.082383], [5.712568, 8.117621, 15.358263], [3.478037, 1.695297, 14.426818], [1.258819, 2.970788, 13.502496], [5.701937, 8.122341, 12.610444], [3.479821, 1.693085, 11.687481], [1.2701, 2.967727, 10.776908], [1.255192, 0.403985, 9.861303], [3.479435, 1.696359, 8.953892], [1.242895, 2.98162, 8.041631], [1.258314, 0.41411, 7.097752], [3.482072, 1.692838, 6.385085], [1.327945, 5.427301, 17.299886], [3.633965, 6.592311, 18.513307], [5.85851, 7.885199, 19.2153], [1.408837, 5.301634, 20.162051], [3.630291, 6.596337, 21.090867], [5.862606, 7.877229, 21.99625], [3.337434, 4.533751, 0.468069], [5.569542, 5.812518, 1.374173], [7.790742, 7.110233, 2.299785], [3.340577, 4.528118, 3.251371], [5.571025, 5.816065, 3.954526], [7.86458, 6.980005, 5.149154], [3.481324, 6.834832, 16.082544], [3.484547, 4.258256, 15.358214], [5.705348, 5.555227, 14.434359], [3.482489, 6.833191, 13.506055], [3.47945, 4.272484, 12.610376], [5.711149, 5.550314, 11.692201], [3.481436, 6.836906, 10.777908], [3.482158, 4.26115, 9.861648], [5.699614, 5.561098, 8.958348], [3.484586, 6.83234, 8.049395], [3.478648, 4.262365, 7.099906], [5.699638, 5.555839, 6.384603], [3.556456, 1.568459, 17.297855], [5.862792, 2.731889, 18.513249], [8.086271, 4.026381, 19.214711], [3.637239, 1.44199, 20.162272], [5.858281, 2.73738, 21.090303], [8.091044, 4.017431, 21.99625], [5.566286, 0.673119, 0.468058], [7.797409, 1.953284, 1.375032], [10.020176, 3.248319, 2.30068], [5.571864, 0.66302, 3.251371], [7.792256, 1.967214, 3.960689], [10.099907, 3.112315, 5.149883], [5.709532, 2.97748, 16.08182], [10.169551, 8.11738, 15.358018], [7.934376, 1.692772, 14.434751], [5.706464, 2.97058, 13.501641], [10.169977, 8.122003, 12.610718], [7.93611, 1.698721, 11.691221], [5.692578, 2.967186, 10.77651], [5.709507, 0.403732, 9.860997], [7.935614, 1.68803, 8.959251], [5.724619, 2.981901, 8.040913], [5.698016, 0.414895, 7.098015], [7.938374, 1.679103, 6.386418], [5.785224, 5.427245, 17.29836], [8.091231, 6.591916, 18.513199], [10.3144, 7.885564, 19.21691], [5.86518, 5.301215, 20.161728], [8.086285, 6.596261, 21.090326], [10.318644, 7.876743, 21.998598], [7.793635, 4.532252, 0.468088], [10.025324, 5.812562, 1.375015], [12.246934, 7.108361, 2.306487], [7.796416, 4.523821, 3.242366], [10.012978, 5.815659, 3.956813], [12.323526, 6.970243, 5.176027], [7.936703, 6.835674, 16.081733], [7.940374, 4.259109, 15.347536], [10.164127, 5.555667, 14.434815], [7.939034, 6.838063, 13.500909], [7.936441, 4.265295, 12.616617], [10.160345, 5.549974, 11.691937], [7.937994, 6.856803, 10.776229], [7.936784, 4.265796, 9.877286], [10.171423, 5.561054, 8.958724], [7.939809, 6.817747, 8.039014], [7.936017, 4.268092, 7.063302], [10.178717, 5.557176, 6.385025]]}}, {"cell": "Σ3(111) tilt boundary with one Ti", "site": "in place of one Mo, 0.0 Å from site 4, 14 neighbours at 2.75–3.15 Å and the next at 4.45", "energy_from_the_grain_eV": 0.168, "k_mesh": [5, 5, 2], "energy_eV": -474408.99812096515, "stress_GPa": [[2.0946, -0.0071, -0.025], [-0.0071, 2.085, -0.0048], [-0.025, -0.0048, 0.938]], "total_site_moment_bohr_magnetons": 0.0, "start_made_by": "relaxation in the learned potential PET-OMat", "start_angstrom": {"symbols": ["Mo", "Mo", "Mo", "Mo", "Mo", "Mo", "Mo", "Mo", "Mo", "Mo", "Mo", "Mo", "Mo", "Mo", "Mo", "Mo", "Mo", "Mo", "Mo", "Mo", "Mo", "Mo", "Mo", "Mo", "Mo", "Mo", "Mo", "Mo", "Mo", "Mo", "Mo", "Mo", "Mo", "Mo", "Mo", "Mo", "Mo", "Mo", "Mo", "Mo", "Mo", "Mo", "Mo", "Mo", "Mo", "Ti", "Mo", "Mo", "Mo", "Mo", "Mo", "Mo", "Mo", "Mo", "Mo", "Mo", "Mo", "Mo", "Mo", "Mo", "Mo", "Mo", "Mo", "Mo", "Mo", "Mo", "Mo", "Mo", "Mo", "Mo", "Mo", "Mo", "Mo", "Mo", "Mo", "Mo", "Mo", "Mo", "Mo", "Mo", "Mo", "Mo", "Mo", "Mo", "Mo", "Mo", "Mo", "Mo", "Mo", "Mo", "Mo", "Mo", "Mo", "Mo", "Mo", "Mo"], "cell": [[8.912657, 0.0, 0.0], [4.456328, 7.718587, 0.0], [-1.931076, 0.771859, 22.430559]], "positions": [[-0.898733, 1.565363, 17.304093], [1.409475, 2.731108, 18.51133], [3.632607, 4.025337, 19.21813], [-0.816631, 1.440667, 20.164216], [1.404327, 2.73626, 21.092165], [3.636639, 4.016274, 21.998], [1.11097, 0.671577, 0.469937], [3.343658, 1.952586, 1.378304], [5.563059, 3.246781, 2.30185], [1.116725, 0.665278, 3.250953], [3.339207, 1.955912, 3.966648], [5.640627, 3.118676, 5.149821], [1.249963, 2.979223, 16.081004], [5.709385, 8.117616, 15.356189], [3.475914, 1.69654, 14.435643], [1.25296, 2.973133, 13.5033], [5.706645, 8.126312, 12.608616], [3.477932, 1.692934, 11.693501], [1.255383, 2.974866, 10.774057], [1.245623, 0.40002, 9.85659], [3.476704, 1.697641, 8.971841], [1.252362, 2.975226, 8.030941], [1.261008, 0.419527, 7.101973], [3.478754, 1.694936, 6.402823], [1.329783, 5.425289, 17.304683], [3.63751, 6.590115, 18.511004], [5.861001, 7.88497, 19.217823], [1.411402, 5.299982, 20.164608], [3.632566, 6.59565, 21.091489], [5.864968, 7.87568, 21.997993], [3.339951, 4.532117, 0.470405], [5.570928, 5.811807, 1.377018], [7.793749, 7.109261, 2.300782], [3.343606, 4.519295, 3.255668], [5.570554, 5.817404, 3.955177], [7.863939, 6.96514, 5.148105], [3.478103, 6.839024, 16.081216], [3.482874, 4.261577, 15.356261], [5.704478, 5.55559, 14.433985], [3.480734, 6.832971, 13.493139], [3.477738, 4.266063, 12.608792], [5.710867, 5.549513, 11.694339], [3.479822, 6.836565, 10.77213], [3.479802, 4.270806, 9.856905], [5.714143, 5.551119, 8.960736], [3.48032, 6.838101, 8.025459], [3.475634, 4.257925, 7.104548], [5.698459, 5.558363, 6.384693], [3.557807, 1.565856, 17.303911], [5.866176, 2.730927, 18.511428], [8.08945, 4.025383, 19.218106], [3.639228, 1.440815, 20.164277], [5.860588, 2.736562, 21.090852], [8.093352, 4.016278, 21.997835], [5.56916, 0.671475, 0.470048], [7.80011, 1.952713, 1.376078], [10.024715, 3.246543, 2.30224], [5.571692, 0.664451, 3.249726], [7.795328, 1.964745, 3.955958], [10.091026, 3.116545, 5.151488], [5.705744, 2.97908, 16.080972], [10.168987, 8.117593, 15.356045], [7.932228, 1.697115, 14.433701], [5.70856, 2.973171, 13.503192], [10.161543, 8.12639, 12.608365], [7.934504, 1.698149, 11.694769], [5.704182, 2.974619, 10.773979], [5.713779, 0.400416, 9.856131], [7.933694, 1.707593, 8.960512], [5.709277, 2.975337, 8.031059], [5.68997, 0.420257, 7.101775], [7.93387, 1.685005, 6.383886], [5.785917, 5.424953, 17.304754], [8.094424, 6.589882, 18.51143], [10.317342, 7.884852, 19.219259], [5.867325, 5.300325, 20.163958], [8.08854, 6.595576, 21.09098], [10.321115, 7.875582, 21.99799], [7.796432, 4.531222, 0.468905], [10.02878, 5.811444, 1.376845], [12.249955, 7.107233, 2.309471], [7.799885, 4.523104, 3.246665], [10.01906, 5.816515, 3.955657], [12.319004, 6.9784, 5.135216], [7.934218, 6.839255, 16.081062], [7.939269, 4.259361, 15.358037], [10.160161, 5.555592, 14.433984], [7.937201, 6.83319, 13.503247], [7.934303, 4.266851, 12.604895], [10.15797, 5.54953, 11.694622], [7.936117, 6.840786, 10.773538], [7.936414, 4.262744, 9.84726], [10.15304, 5.55095, 8.960521], [7.936826, 6.833558, 8.030535], [7.931256, 4.271951, 7.092465], [10.170196, 5.559193, 6.384402]]}, "relaxed_by_dft_angstrom": {"symbols": ["Mo", "Mo", "Mo", "Mo", "Mo", "Mo", "Mo", "Mo", "Mo", "Mo", "Mo", "Mo", "Mo", "Mo", "Mo", "Mo", "Mo", "Mo", "Mo", "Mo", "Mo", "Mo", "Mo", "Mo", "Mo", "Mo", "Mo", "Mo", "Mo", "Mo", "Mo", "Mo", "Mo", "Mo", "Mo", "Mo", "Mo", "Mo", "Mo", "Mo", "Mo", "Mo", "Mo", "Mo", "Mo", "Ti", "Mo", "Mo", "Mo", "Mo", "Mo", "Mo", "Mo", "Mo", "Mo", "Mo", "Mo", "Mo", "Mo", "Mo", "Mo", "Mo", "Mo", "Mo", "Mo", "Mo", "Mo", "Mo", "Mo", "Mo", "Mo", "Mo", "Mo", "Mo", "Mo", "Mo", "Mo", "Mo", "Mo", "Mo", "Mo", "Mo", "Mo", "Mo", "Mo", "Mo", "Mo", "Mo", "Mo", "Mo", "Mo", "Mo", "Mo", "Mo", "Mo", "Mo"], "cell": [[8.912657, 0.0, 0.0], [4.456328, 7.718587, 0.0], [-1.931076, 0.771859, 22.430559]], "positions": [[-0.899499, 1.5675, 17.302182], [1.407051, 2.73386, 18.513987], [3.63118, 4.026927, 19.216202], [-0.818131, 1.443149, 20.162759], [1.403257, 2.738373, 21.091503], [3.634757, 4.018787, 21.99739], [1.108452, 0.674795, 0.468266], [3.342386, 1.955236, 1.380985], [5.559609, 3.249653, 2.299189], [1.111361, 0.666416, 3.246769], [3.337392, 1.959251, 3.975339], [5.637959, 3.117616, 5.143599], [1.251454, 2.976061, 16.083259], [5.709633, 8.115023, 15.35557], [3.476691, 1.694733, 14.430904], [1.254287, 2.971547, 13.503263], [5.707795, 8.12547, 12.608651], [3.478571, 1.692324, 11.698421], [1.257274, 2.972861, 10.773547], [1.245726, 0.398424, 9.857392], [3.47825, 1.695801, 8.972024], [1.25076, 2.973648, 8.029118], [1.265541, 0.413124, 7.106636], [3.482085, 1.689817, 6.40415], [1.32885, 5.427011, 17.302429], [3.635634, 6.59318, 18.512953], [5.859831, 7.886987, 19.21608], [1.410549, 5.302894, 20.162707], [3.631762, 6.597443, 21.090488], [5.863953, 7.879506, 21.99725], [3.338169, 4.535862, 0.46864], [5.569128, 5.814587, 1.376679], [7.791452, 7.113756, 2.29682], [3.340898, 4.528791, 3.252452], [5.575381, 5.817546, 3.956395], [7.863567, 6.97016, 5.138448], [3.479228, 6.83567, 16.081376], [3.483915, 4.260065, 15.355241], [5.705514, 5.553763, 14.430285], [3.480903, 6.832782, 13.492494], [3.478224, 4.263285, 12.60906], [5.712664, 5.547296, 11.697634], [3.480326, 6.835484, 10.783323], [3.480601, 4.27119, 9.857373], [5.71928, 5.546735, 8.968865], [3.47976, 6.837095, 8.03649], [3.479705, 4.253048, 7.108581], [5.692685, 5.556759, 6.392743], [3.556691, 1.568288, 17.298626], [5.864921, 2.733456, 18.513429], [8.088266, 4.027299, 19.216296], [3.638497, 1.443781, 20.162172], [5.859688, 2.738484, 21.089568], [8.092743, 4.018939, 21.997557], [5.568317, 0.674598, 0.46822], [7.798553, 1.95384, 1.375338], [10.024301, 3.249078, 2.301089], [5.57053, 0.667048, 3.244859], [7.79236, 1.970435, 3.955558], [10.09401, 3.115266, 5.146197], [5.706669, 2.976362, 16.082795], [10.17018, 8.115348, 15.356417], [7.932829, 1.695091, 14.430832], [5.709024, 2.971284, 13.503336], [10.161814, 8.125138, 12.608647], [7.935328, 1.699199, 11.69538], [5.703789, 2.972874, 10.773427], [5.715228, 0.39852, 9.857953], [7.935598, 1.711195, 8.96686], [5.715139, 2.973384, 8.030355], [5.690414, 0.415043, 7.10675], [7.937569, 1.671655, 6.385215], [5.785315, 5.426794, 17.303403], [8.092916, 6.59277, 18.513009], [10.316019, 7.886664, 19.216232], [5.866173, 5.303106, 20.162195], [8.087682, 6.597741, 21.089817], [10.32014, 7.877949, 21.997227], [7.795265, 4.533529, 0.468717], [10.0277, 5.814388, 1.376431], [12.247673, 7.109254, 2.306842], [7.796296, 4.526574, 3.232988], [10.009594, 5.818178, 3.956252], [12.324159, 6.970733, 5.158237], [7.935039, 6.835919, 16.082247], [7.939856, 4.257498, 15.358529], [10.160484, 5.553951, 14.430807], [7.938231, 6.833048, 13.503053], [7.934871, 4.265029, 12.599546], [10.157406, 5.546956, 11.696764], [7.936905, 6.84135, 10.773185], [7.936991, 4.262335, 9.847926], [10.150311, 5.545606, 8.968237], [7.939565, 6.825899, 8.029717], [7.935368, 4.267351, 7.078168], [10.184974, 5.55767, 6.388602]]}}, {"cell": "clean Σ5(310) tilt boundary", "k_mesh": [4, 3, 2], "energy_eV": -536478.7036538422, "stress_GPa": [[3.341, 0.0, -0.0], [0.0, 1.9473, -0.0], [-0.0, -0.0, 0.4191]], "total_site_moment_bohr_magnetons": 0.0, "start_made_by": "relaxation in the learned potential PET-OMat", "start_angstrom": {"symbols": ["Mo", "Mo", "Mo", "Mo", "Mo", "Mo", "Mo", "Mo", "Mo", "Mo", "Mo", "Mo", "Mo", "Mo", "Mo", "Mo", "Mo", "Mo", "Mo", "Mo", "Mo", "Mo", "Mo", "Mo", "Mo", "Mo", "Mo", "Mo", "Mo", "Mo", "Mo", "Mo", "Mo", "Mo", "Mo", "Mo", "Mo", "Mo", "Mo", "Mo", "Mo", "Mo", "Mo", "Mo", "Mo", "Mo", "Mo", "Mo", "Mo", "Mo", "Mo", "Mo", "Mo", "Mo", "Mo", "Mo", "Mo", "Mo", "Mo", "Mo", "Mo", "Mo", "Mo", "Mo", "Mo", "Mo", "Mo", "Mo", "Mo", "Mo", "Mo", "Mo", "Mo", "Mo", "Mo", "Mo", "Mo", "Mo", "Mo", "Mo", "Mo", "Mo", "Mo", "Mo", "Mo", "Mo", "Mo", "Mo", "Mo", "Mo", "Mo", "Mo", "Mo", "Mo", "Mo", "Mo", "Mo", "Mo", "Mo", "Mo", "Mo", "Mo", "Mo", "Mo", "Mo", "Mo", "Mo", "Mo"], "cell": [[9.4533, 0.0, 0.0], [0.0, 9.964653, 0.0], [0.0, 0.0, 18.447028]], "positions": [[1.595761, 3.231498, 14.533209], [3.253524, 1.236072, 15.439747], [3.229547, 4.246029, 16.446156], [1.664673, 2.236497, 17.459469], [0.089123, 0.262707, 18.42249], [3.229547, 3.235501, 0.988775], [1.677974, 1.263132, 1.995184], [1.595761, 4.250032, 2.901722], [3.5426, 2.213315, 4.105708], [1.96705, 0.285889, 13.329222], [2.338338, 3.231498, 12.125236], [0.680576, 1.236072, 11.218698], [3.855652, 4.246029, 10.212289], [2.269427, 2.236497, 9.198976], [0.693877, 0.262707, 8.235955], [3.855652, 3.235501, 7.222642], [2.256126, 1.263132, 6.216233], [2.338338, 4.250032, 5.309695], [3.171311, 8.213825, 14.533209], [4.829074, 6.218399, 15.439747], [4.805097, 9.228356, 16.446156], [3.240223, 7.218823, 17.459469], [1.664673, 5.245033, 18.42249], [4.805097, 8.217828, 0.988775], [3.253524, 6.245458, 1.995184], [3.171311, 9.232358, 2.901722], [5.11815, 7.195641, 4.105708], [3.5426, 5.268216, 13.329222], [3.913888, 8.213825, 12.125236], [2.256126, 6.218399, 11.218698], [5.431202, 9.228356, 10.212289], [3.844977, 7.218823, 9.198976], [2.269427, 5.245033, 8.235955], [5.431202, 8.217828, 7.222642], [3.831676, 6.245458, 6.216233], [3.913888, 9.232358, 5.309695], [4.746861, 3.231498, 14.533209], [6.404624, 1.236072, 15.439747], [6.380647, 4.246029, 16.446156], [4.815773, 2.236497, 17.459469], [3.240223, 0.262707, 18.42249], [6.380647, 3.235501, 0.988775], [4.829074, 1.263132, 1.995184], [4.746861, 4.250032, 2.901722], [6.6937, 2.213315, 4.105708], [5.11815, 0.285889, 13.329222], [5.489438, 3.231498, 12.125236], [3.831676, 1.236072, 11.218698], [7.006752, 4.246029, 10.212289], [5.420527, 2.236497, 9.198976], [3.844977, 0.262707, 8.235955], [7.006752, 3.235501, 7.222642], [5.407226, 1.263132, 6.216233], [5.489438, 4.250032, 5.309695], [6.322411, 8.213825, 14.533209], [7.980174, 6.218399, 15.439747], [7.956197, 9.228356, 16.446156], [6.391323, 7.218823, 17.459469], [4.815773, 5.245033, 18.42249], [7.956197, 8.217828, 0.988775], [6.404624, 6.245458, 1.995184], [6.322411, 9.232358, 2.901722], [8.26925, 7.195641, 4.105708], [6.6937, 5.268216, 13.329222], [7.064988, 8.213825, 12.125236], [5.407226, 6.218399, 11.218698], [8.582302, 9.228356, 10.212289], [6.996077, 7.218823, 9.198976], [5.420527, 5.245033, 8.235955], [8.582302, 8.217828, 7.222642], [6.982776, 6.245458, 6.216233], [7.064988, 9.232358, 5.309695], [7.897961, 3.231498, 14.533209], [0.102424, 1.236072, 15.439747], [0.078447, 4.246029, 16.446156], [7.966873, 2.236497, 17.459469], [6.391323, 0.262707, 18.42249], [0.078447, 3.235501, 0.988775], [7.980174, 1.263132, 1.995184], [7.897961, 4.250032, 2.901722], [0.3915, 2.213315, 4.105708], [8.26925, 0.285889, 13.329222], [8.640538, 3.231498, 12.125236], [6.982776, 1.236072, 11.218698], [0.704552, 4.246029, 10.212289], [8.571627, 2.236497, 9.198976], [6.996077, 0.262707, 8.235955], [0.704552, 3.235501, 7.222642], [8.558326, 1.263132, 6.216233], [8.640538, 4.250032, 5.309695], [0.020211, 8.213825, 14.533209], [1.677974, 6.218399, 15.439747], [1.653997, 9.228356, 16.446156], [0.089123, 7.218823, 17.459469], [7.966873, 5.245033, 18.42249], [1.653997, 8.217828, 0.988775], [0.102424, 6.245458, 1.995184], [0.020211, 9.232358, 2.901722], [1.96705, 7.195641, 4.105708], [0.3915, 5.268216, 13.329222], [0.762788, 8.213825, 12.125236], [8.558326, 6.218399, 11.218698], [2.280102, 9.228356, 10.212289], [0.693877, 7.218823, 9.198976], [8.571627, 5.245033, 8.235955], [2.280102, 8.217828, 7.222642], [0.680576, 6.245458, 6.216233], [0.762788, 9.232358, 5.309695]]}, "relaxed_by_dft_angstrom": {"symbols": ["Mo", "Mo", "Mo", "Mo", "Mo", "Mo", "Mo", "Mo", "Mo", "Mo", "Mo", "Mo", "Mo", "Mo", "Mo", "Mo", "Mo", "Mo", "Mo", "Mo", "Mo", "Mo", "Mo", "Mo", "Mo", "Mo", "Mo", "Mo", "Mo", "Mo", "Mo", "Mo", "Mo", "Mo", "Mo", "Mo", "Mo", "Mo", "Mo", "Mo", "Mo", "Mo", "Mo", "Mo", "Mo", "Mo", "Mo", "Mo", "Mo", "Mo", "Mo", "Mo", "Mo", "Mo", "Mo", "Mo", "Mo", "Mo", "Mo", "Mo", "Mo", "Mo", "Mo", "Mo", "Mo", "Mo", "Mo", "Mo", "Mo", "Mo", "Mo", "Mo", "Mo", "Mo", "Mo", "Mo", "Mo", "Mo", "Mo", "Mo", "Mo", "Mo", "Mo", "Mo", "Mo", "Mo", "Mo", "Mo", "Mo", "Mo", "Mo", "Mo", "Mo", "Mo", "Mo", "Mo", "Mo", "Mo", "Mo", "Mo", "Mo", "Mo", "Mo", "Mo", "Mo", "Mo", "Mo", "Mo"], "cell": [[9.4533, 0.0, 0.0], [0.0, 9.964653, 0.0], [0.0, 0.0, 18.447028]], "positions": [[1.545399, 3.231397, 14.525687], [3.215386, 1.236383, 15.444027], [3.210681, 4.246553, 16.451432], [1.638104, 2.239576, 17.453276], [0.062554, 0.259628, 18.428683], [3.210681, 3.234977, 0.983498], [1.639836, 1.262821, 1.990903], [1.545399, 4.250133, 2.909244], [3.5426, 2.216938, 4.105708], [1.96705, 0.282266, 13.329222], [2.388701, 3.231397, 12.132758], [0.718713, 1.236383, 11.214417], [3.874518, 4.246553, 10.207012], [2.295996, 2.239576, 9.205169], [0.720446, 0.259628, 8.229762], [3.874518, 3.234977, 7.227918], [2.294263, 1.262821, 6.220513], [2.388701, 4.250133, 5.302173], [3.120949, 8.213724, 14.525687], [4.790936, 6.218709, 15.444027], [4.786231, 9.22888, 16.451432], [3.213654, 7.221902, 17.453276], [1.638104, 5.241955, 18.428683], [4.786231, 8.217304, 0.983498], [3.215386, 6.245147, 1.990903], [3.120949, 9.23246, 2.909244], [5.11815, 7.199264, 4.105708], [3.5426, 5.264593, 13.329222], [3.964251, 8.213724, 12.132758], [2.294263, 6.218709, 11.214417], [5.450068, 9.22888, 10.207012], [3.871546, 7.221902, 9.205169], [2.295996, 5.241955, 8.229762], [5.450068, 8.217304, 7.227918], [3.869813, 6.245147, 6.220513], [3.964251, 9.23246, 5.302173], [4.696499, 3.231397, 14.525687], [6.366486, 1.236383, 15.444027], [6.361781, 4.246553, 16.451432], [4.789204, 2.239576, 17.453276], [3.213654, 0.259628, 18.428683], [6.361781, 3.234977, 0.983498], [4.790936, 1.262821, 1.990903], [4.696499, 4.250133, 2.909244], [6.6937, 2.216938, 4.105708], [5.11815, 0.282266, 13.329222], [5.539801, 3.231397, 12.132758], [3.869813, 1.236383, 11.214417], [7.025618, 4.246553, 10.207012], [5.447096, 2.239576, 9.205169], [3.871546, 0.259628, 8.229762], [7.025618, 3.234977, 7.227918], [5.445363, 1.262821, 6.220513], [5.539801, 4.250133, 5.302173], [6.272049, 8.213724, 14.525687], [7.942036, 6.218709, 15.444027], [7.937331, 9.22888, 16.451432], [6.364754, 7.221902, 17.453276], [4.789204, 5.241955, 18.428683], [7.937331, 8.217304, 0.983498], [6.366486, 6.245147, 1.990903], [6.272049, 9.23246, 2.909244], [8.26925, 7.199264, 4.105708], [6.6937, 5.264593, 13.329222], [7.115351, 8.213724, 12.132758], [5.445363, 6.218709, 11.214417], [8.601168, 9.22888, 10.207012], [7.022646, 7.221902, 9.205169], [5.447096, 5.241955, 8.229762], [8.601168, 8.217304, 7.227918], [7.020913, 6.245147, 6.220513], [7.115351, 9.23246, 5.302173], [7.847599, 3.231397, 14.525687], [0.064286, 1.236383, 15.444027], [0.059581, 4.246553, 16.451432], [7.940304, 2.239576, 17.453276], [6.364754, 0.259628, 18.428683], [0.059581, 3.234977, 0.983498], [7.942036, 1.262821, 1.990903], [7.847599, 4.250133, 2.909244], [0.3915, 2.216938, 4.105708], [8.26925, 0.282266, 13.329222], [8.690901, 3.231397, 12.132758], [7.020913, 1.236383, 11.214417], [0.723418, 4.246553, 10.207012], [8.598196, 2.239576, 9.205169], [7.022646, 0.259628, 8.229762], [0.723418, 3.234977, 7.227918], [8.596463, 1.262821, 6.220513], [8.690901, 4.250133, 5.302173], [-0.030151, 8.213724, 14.525687], [1.639836, 6.218709, 15.444027], [1.635131, 9.22888, 16.451432], [0.062554, 7.221902, 17.453276], [7.940304, 5.241955, 18.428683], [1.635131, 8.217304, 0.983498], [0.064286, 6.245147, 1.990903], [-0.030151, 9.23246, 2.909244], [1.96705, 7.199264, 4.105708], [0.3915, 5.264593, 13.329222], [0.813151, 8.213724, 12.132758], [8.596463, 6.218709, 11.214417], [2.298968, 9.22888, 10.207012], [0.720446, 7.221902, 9.205169], [8.598196, 5.241955, 8.229762], [2.298968, 8.217304, 7.227918], [0.718713, 6.245147, 6.220513], [0.813151, 9.23246, 5.302173]]}}, {"cell": "Σ5(310) tilt boundary with one Ti", "site": "in place of one Mo, 0.0 Å from site 1, 14 neighbours at 2.65–3.29 Å and the next at 4.18", "energy_from_the_grain_eV": 0.137, "k_mesh": [4, 3, 2], "energy_eV": -534016.2363214878, "stress_GPa": [[3.2343, -0.0, -0.0164], [-0.0, 1.8529, -0.0], [-0.0164, -0.0, 0.3833]], "total_site_moment_bohr_magnetons": 0.0, "start_made_by": "relaxation in the learned potential PET-OMat", "start_angstrom": {"symbols": ["Mo", "Mo", "Mo", "Mo", "Mo", "Mo", "Mo", "Mo", "Mo", "Mo", "Mo", "Mo", "Mo", "Mo", "Mo", "Mo", "Mo", "Mo", "Mo", "Mo", "Mo", "Mo", "Mo", "Mo", "Mo", "Mo", "Mo", "Mo", "Mo", "Mo", "Mo", "Mo", "Mo", "Mo", "Mo", "Mo", "Mo", "Mo", "Mo", "Mo", "Mo", "Mo", "Mo", "Mo", "Ti", "Mo", "Mo", "Mo", "Mo", "Mo", "Mo", "Mo", "Mo", "Mo", "Mo", "Mo", "Mo", "Mo", "Mo", "Mo", "Mo", "Mo", "Mo", "Mo", "Mo", "Mo", "Mo", "Mo", "Mo", "Mo", "Mo", "Mo", "Mo", "Mo", "Mo", "Mo", "Mo", "Mo", "Mo", "Mo", "Mo", "Mo", "Mo", "Mo", "Mo", "Mo", "Mo", "Mo", "Mo", "Mo", "Mo", "Mo", "Mo", "Mo", "Mo", "Mo", "Mo", "Mo", "Mo", "Mo", "Mo", "Mo", "Mo", "Mo", "Mo", "Mo", "Mo", "Mo"], "cell": [[9.4533, 0.0, 0.0], [0.0, 9.964653, 0.0], [0.0, 0.0, 18.447028]], "positions": [[1.54605, 3.234251, 14.531018], [3.215392, 1.239241, 15.452035], [3.210834, 4.24997, 16.457285], [1.638692, 2.242637, 17.460559], [0.055743, 0.266602, 18.442581], [3.213631, 3.237572, 0.989362], [1.637575, 1.266099, 1.999946], [1.547984, 4.252768, 2.914638], [3.549012, 2.225342, 4.108748], [1.968191, 0.286964, 13.334997], [2.390333, 3.234251, 12.138977], [0.720991, 1.239241, 11.217959], [3.876374, 4.250874, 10.212705], [2.297691, 2.242637, 9.209436], [0.724777, 0.262988, 8.229996], [3.871893, 3.24059, 7.235962], [2.298807, 1.266099, 6.22302], [2.388399, 4.252768, 5.308329], [3.120728, 8.217921, 14.531751], [4.791152, 6.222182, 15.449335], [4.785928, 9.231639, 16.457624], [3.213893, 7.224949, 17.459746], [1.639401, 5.244844, 18.434512], [4.786216, 8.213235, 0.987728], [3.214911, 6.244198, 1.997588], [3.11782, 9.229319, 2.915409], [5.119155, 7.204185, 4.109283], [3.543219, 5.268219, 13.334737], [3.965485, 8.217879, 12.137533], [2.295913, 6.221806, 11.220543], [5.452984, 9.231972, 10.212417], [3.873133, 7.226994, 9.208929], [2.296983, 5.244844, 8.235482], [5.452297, 8.215098, 7.235031], [3.874876, 6.245783, 6.225498], [3.970653, 9.236583, 5.304186], [4.695942, 3.234863, 14.529993], [6.366807, 1.239867, 15.448097], [6.362059, 4.249287, 16.457759], [4.790579, 2.243822, 17.454122], [3.211607, 0.262988, 18.439999], [6.365974, 3.233637, 0.994374], [4.783221, 1.256949, 1.982483], [4.704129, 4.246673, 2.920171], [6.694841, 2.187252, 4.111483], [5.118536, 0.285703, 13.334314], [5.541478, 3.235191, 12.140687], [3.871517, 1.239266, 11.217546], [7.027623, 4.249287, 10.212235], [5.449766, 2.244935, 9.217433], [3.88064, 0.266602, 8.227414], [7.023708, 3.233637, 7.228592], [5.439632, 1.263751, 6.250474], [5.522981, 4.266838, 5.315159], [6.272031, 8.217387, 14.530942], [7.943117, 6.222867, 15.448819], [7.936698, 9.231972, 16.457577], [6.365181, 7.223364, 17.45794], [4.789649, 5.24351, 18.433367], [7.937384, 8.215098, 0.987935], [6.363329, 6.246339, 1.997161], [6.274183, 9.232885, 2.910456], [8.270528, 7.204185, 4.113684], [6.694841, 5.268413, 13.334997], [7.117653, 8.217387, 12.139053], [5.446566, 6.222867, 11.221174], [8.603754, 9.231639, 10.21237], [7.024503, 7.223364, 9.212055], [5.44882, 5.244578, 8.238817], [8.603466, 8.213235, 7.235238], [7.026354, 6.246339, 6.225804], [7.115501, 9.232885, 5.312511], [7.848205, 3.235191, 14.529308], [0.064865, 1.239266, 15.452448], [0.060007, 4.250874, 16.457289], [7.939918, 2.244935, 17.452562], [6.360369, 0.260685, 18.430208], [0.064489, 3.24059, 0.987004], [7.950051, 1.263751, 1.972492], [7.866703, 4.266838, 2.907808], [0.387371, 2.225342, 4.114219], [8.271146, 0.285703, 13.335681], [8.693742, 3.234863, 12.140002], [7.022875, 1.239867, 11.221897], [0.725548, 4.24997, 10.212709], [8.599105, 2.243822, 9.215873], [7.029315, 0.260685, 8.239786], [0.722751, 3.237572, 7.233604], [8.606461, 1.256949, 6.240483], [8.685555, 4.246673, 5.302796], [-0.029101, 8.217879, 14.532462], [1.64047, 6.221806, 15.449451], [1.635078, 9.231323, 16.454052], [0.06325, 7.226994, 17.461066], [7.940864, 5.244578, 18.431177], [1.635593, 8.223564, 0.989164], [0.061506, 6.245783, 1.997468], [-0.034269, 9.236583, 2.918781], [1.968191, 7.200142, 4.111483], [0.393164, 5.268219, 13.335258], [0.815656, 8.217921, 12.138244], [8.59853, 6.222182, 11.220659], [2.301303, 9.231323, 10.215942], [0.72249, 7.224949, 9.210248], [8.600034, 5.24351, 8.236628], [2.300788, 8.223564, 7.233802], [0.721472, 6.244198, 6.225378], [0.818563, 9.229319, 5.307558]]}, "relaxed_by_dft_angstrom": {"symbols": ["Mo", "Mo", "Mo", "Mo", "Mo", "Mo", "Mo", "Mo", "Mo", "Mo", "Mo", "Mo", "Mo", "Mo", "Mo", "Mo", "Mo", "Mo", "Mo", "Mo", "Mo", "Mo", "Mo", "Mo", "Mo", "Mo", "Mo", "Mo", "Mo", "Mo", "Mo", "Mo", "Mo", "Mo", "Mo", "Mo", "Mo", "Mo", "Mo", "Mo", "Mo", "Mo", "Mo", "Mo", "Ti", "Mo", "Mo", "Mo", "Mo", "Mo", "Mo", "Mo", "Mo", "Mo", "Mo", "Mo", "Mo", "Mo", "Mo", "Mo", "Mo", "Mo", "Mo", "Mo", "Mo", "Mo", "Mo", "Mo", "Mo", "Mo", "Mo", "Mo", "Mo", "Mo", "Mo", "Mo", "Mo", "Mo", "Mo", "Mo", "Mo", "Mo", "Mo", "Mo", "Mo", "Mo", "Mo", "Mo", "Mo", "Mo", "Mo", "Mo", "Mo", "Mo", "Mo", "Mo", "Mo", "Mo", "Mo", "Mo", "Mo", "Mo", "Mo", "Mo", "Mo", "Mo", "Mo", "Mo"], "cell": [[9.4533, 0.0, 0.0], [0.0, 9.964653, 0.0], [0.0, 0.0, 18.447028]], "positions": [[1.54289, 3.23399, 14.527491], [3.216741, 1.237463, 15.454169], [3.206624, 4.249021, 16.456057], [1.634727, 2.241557, 17.457571], [0.05464, 0.266387, 18.439084], [3.207915, 3.236994, 0.988945], [1.63729, 1.266381, 1.998991], [1.540389, 4.252444, 2.917296], [3.544553, 2.226985, 4.106291], [1.968191, 0.286542, 13.334997], [2.393493, 3.23399, 12.142503], [0.719642, 1.237463, 11.215825], [3.879297, 4.249415, 10.214169], [2.301656, 2.241557, 9.212424], [0.727775, 0.262267, 8.229716], [3.877793, 3.237205, 7.234595], [2.299093, 1.266381, 6.223975], [2.395994, 4.252444, 5.305671], [3.116044, 8.217629, 14.530083], [4.792177, 6.220634, 15.450571], [4.782743, 9.230497, 16.456325], [3.209812, 7.223368, 17.460177], [1.634197, 5.243088, 18.435851], [4.783426, 8.211435, 0.989063], [3.216697, 6.243654, 1.996875], [3.112635, 9.228758, 2.917796], [5.115264, 7.210602, 4.10437], [3.543921, 5.269608, 13.335768], [3.97114, 8.217537, 12.140597], [2.294997, 6.220677, 11.221123], [5.457353, 9.231199, 10.213612], [3.878683, 7.225013, 9.209926], [2.302186, 5.243088, 8.234143], [5.456291, 8.215076, 7.232513], [3.875248, 6.245402, 6.227589], [3.972428, 9.241943, 5.301692], [4.692608, 3.235361, 14.527137], [6.367486, 1.239273, 15.449086], [6.35851, 4.24836, 16.456206], [4.788082, 2.243067, 17.454674], [3.208607, 0.262267, 18.440279], [6.36048, 3.23335, 0.996721], [4.782728, 1.258477, 1.982373], [4.701322, 4.246234, 2.922251], [6.694841, 2.212529, 4.111483], [5.118623, 0.286062, 13.334242], [5.544414, 3.235807, 12.141112], [3.869756, 1.238132, 11.217135], [7.031172, 4.24836, 10.213789], [5.45341, 2.24419, 9.217187], [3.881743, 0.266387, 8.23091], [7.029203, 3.23335, 7.226245], [5.441943, 1.260396, 6.248775], [5.516825, 4.270171, 5.319149], [6.267837, 8.217518, 14.529812], [7.943807, 6.222543, 15.448227], [7.93233, 9.231199, 16.456382], [6.36113, 7.221761, 17.458497], [4.785568, 5.243071, 18.433343], [7.933391, 8.215076, 0.990453], [6.364502, 6.24641, 2.00055], [6.268053, 9.23791, 2.91153], [8.274418, 7.210602, 4.118596], [6.694841, 5.267908, 13.334997], [7.121846, 8.217518, 12.140183], [5.445876, 6.222543, 11.221767], [8.60694, 9.230497, 10.21367], [7.028553, 7.221761, 9.211497], [5.452445, 5.245124, 8.24107], [8.606257, 8.211435, 7.233904], [7.025181, 6.24641, 6.222416], [7.12163, 9.23791, 5.311437], [7.845269, 3.235807, 14.528882], [0.066626, 1.238132, 15.452859], [0.057086, 4.249415, 16.455825], [7.936273, 2.24419, 17.452807], [6.358018, 0.258765, 18.429896], [0.05859, 3.237205, 0.988372], [7.94774, 1.260396, 1.974192], [7.872858, 4.270171, 2.903817], [0.39183, 2.226985, 4.116676], [8.27106, 0.286062, 13.335752], [8.697074, 3.235361, 12.142857], [7.022197, 1.239273, 11.220909], [0.729759, 4.249021, 10.213938], [8.601601, 2.243067, 9.21532], [7.031665, 0.258765, 8.240098], [0.728468, 3.236994, 7.234021], [8.606955, 1.258477, 6.240593], [8.688361, 4.246234, 5.300716], [-0.034758, 8.217537, 14.529397], [1.641386, 6.220677, 15.448871], [1.631675, 9.231564, 16.453509], [0.0577, 7.225013, 17.460068], [7.937237, 5.245124, 18.428924], [1.630357, 8.221994, 0.991531], [0.061135, 6.245402, 1.995377], [-0.036045, 9.241943, 2.921275], [1.968191, 7.198303, 4.111483], [0.392462, 5.269608, 13.334226], [0.820339, 8.217629, 12.139911], [8.597506, 6.220634, 11.219423], [2.304708, 9.231564, 10.216486], [0.726571, 7.223368, 9.209818], [8.604115, 5.243071, 8.236651], [2.306026, 8.221994, 7.231435], [0.719686, 6.243654, 6.226091], [0.823748, 9.228758, 5.305171]]}}, {"cell": "Σ5(310) tilt boundary with one Ti", "site": "in place of one Mo, 0.1 Å from site 2, with like sites only 2.54 Å apart, 13 neighbours at 2.54–3.27 Å and the next at 3.88", "energy_from_the_grain_eV": 0.138, "k_mesh": [4, 3, 2], "energy_eV": -534016.2358022693, "stress_GPa": [[3.3245, -0.05, -0.0396], [-0.05, 1.9083, 0.0258], [-0.0396, 0.0258, 0.4563]], "total_site_moment_bohr_magnetons": 0.0, "start_made_by": "relaxation in the learned potential PET-OMat", "start_angstrom": {"symbols": ["Mo", "Mo", "Mo", "Mo", "Mo", "Mo", "Mo", "Mo", "Mo", "Mo", "Mo", "Mo", "Mo", "Mo", "Mo", "Mo", "Mo", "Mo", "Mo", "Mo", "Mo", "Mo", "Mo", "Mo", "Mo", "Mo", "Mo", "Mo", "Mo", "Mo", "Mo", "Mo", "Mo", "Mo", "Mo", "Mo", "Mo", "Mo", "Mo", "Mo", "Mo", "Mo", "Mo", "Mo", "Mo", "Mo", "Mo", "Mo", "Mo", "Mo", "Mo", "Mo", "Mo", "Mo", "Mo", "Mo", "Mo", "Mo", "Mo", "Mo", "Mo", "Ti", "Mo", "Mo", "Mo", "Mo", "Mo", "Mo", "Mo", "Mo", "Mo", "Mo", "Mo", "Mo", "Mo", "Mo", "Mo", "Mo", "Mo", "Mo", "Mo", "Mo", "Mo", "Mo", "Mo", "Mo", "Mo", "Mo", "Mo", "Mo", "Mo", "Mo", "Mo", "Mo", "Mo", "Mo", "Mo", "Mo", "Mo", "Mo", "Mo", "Mo", "Mo", "Mo", "Mo", "Mo", "Mo", "Mo"], "cell": [[9.4533, 0.0, 0.0], [0.0, 9.964653, 0.0], [0.0, 0.0, 18.447028]], "positions": [[1.545541, 3.235661, 14.530485], [3.214618, 1.243249, 15.44786], [3.211154, 4.255508, 16.460946], [1.637245, 2.247696, 17.45698], [0.059213, 0.268258, 18.433679], [3.21567, 3.234636, 0.99194], [1.633077, 1.271529, 1.993379], [1.546931, 4.256412, 2.912852], [3.549742, 2.213981, 4.111538], [1.968255, 0.283942, 13.335141], [2.391075, 3.230906, 12.138852], [0.720591, 1.234955, 11.218502], [3.877482, 4.243407, 10.212669], [2.299727, 2.235448, 9.20947], [0.724226, 0.255667, 8.233719], [3.879197, 3.228137, 7.231772], [2.300628, 1.257971, 6.223154], [2.393449, 4.244167, 5.305874], [3.123564, 8.219791, 14.535779], [4.791717, 6.224621, 15.450354], [4.785732, 9.236632, 16.455449], [3.215947, 7.232192, 17.466799], [1.634917, 5.256739, 18.432467], [4.785234, 8.226271, 0.988489], [3.217368, 6.250482, 1.998153], [3.115481, 9.24141, 2.915455], [5.111392, 7.189122, 4.134927], [3.542709, 5.268686, 13.338331], [3.966895, 8.213583, 12.140655], [2.295031, 6.218226, 11.217975], [5.452782, 9.226569, 10.213377], [3.874723, 7.217641, 9.211188], [2.299805, 5.236438, 8.234929], [5.447736, 8.209328, 7.238258], [3.875418, 6.238026, 6.223715], [3.971518, 9.220084, 5.305883], [4.696102, 3.238621, 14.52764], [6.365598, 1.241028, 15.454519], [6.362074, 4.254383, 16.456898], [4.788839, 2.249491, 17.447479], [3.208755, 0.265919, 18.429936], [6.363919, 3.24974, 0.9865], [4.773655, 1.294882, 1.96597], [4.696448, 4.260097, 2.917519], [6.703336, 2.22787, 4.105962], [5.11965, 0.285731, 13.334409], [5.542055, 3.23102, 12.13709], [3.871231, 1.235292, 11.218335], [7.029245, 4.243635, 10.211553], [5.450877, 2.234389, 9.207273], [3.876301, 0.255165, 8.233041], [7.030315, 3.227304, 7.231857], [5.455027, 1.251352, 6.212419], [5.54294, 4.241641, 5.308761], [6.273062, 8.219963, 14.531398], [7.941306, 6.224731, 15.450831], [7.9354, 9.238869, 16.453381], [6.364052, 7.229766, 17.46019], [4.788686, 5.24891, 18.435877], [7.941346, 8.224806, 0.979859], [6.369224, 6.267169, 2.004121], [6.246117, 9.279971, 2.950046], [8.265908, 7.211567, 4.105623], [6.695224, 5.267199, 13.335328], [7.118221, 8.213057, 12.139033], [5.445963, 6.218006, 11.219483], [8.604374, 9.225184, 10.210534], [7.025691, 7.217608, 9.211281], [5.450748, 5.235572, 8.23539], [8.598895, 8.214562, 7.227183], [7.023707, 6.23203, 6.227653], [7.13231, 9.206098, 5.33312], [7.84793, 3.237422, 14.529071], [0.062812, 1.242621, 15.448539], [0.059632, 4.256157, 16.45965], [7.940061, 2.248888, 17.453543], [6.360259, 0.259268, 18.455662], [0.060197, 3.240691, 0.989759], [7.943625, 1.285314, 1.987457], [7.849113, 4.263054, 2.914647], [0.399533, 2.221006, 4.112381], [8.271432, 0.283552, 13.333451], [8.693114, 3.22941, 12.138034], [7.022728, 1.235392, 11.219311], [0.726805, 4.24301, 10.211784], [8.601616, 2.235694, 9.209056], [7.025879, 0.256123, 8.235882], [0.727496, 3.229863, 7.231782], [8.601972, 1.260631, 6.221146], [8.69679, 4.249631, 5.307006], [-0.028165, 8.218384, 14.536878], [1.641067, 6.223703, 15.441235], [1.634284, 9.235542, 16.459481], [0.058143, 7.233184, 17.469774], [7.9357, 5.248154, 18.435902], [1.637259, 8.227274, 0.993417], [0.066915, 6.25185, 1.997059], [-0.048024, 9.240344, 2.913106], [1.96651, 7.199105, 4.110501], [0.392806, 5.266183, 13.336415], [0.815877, 8.212837, 12.141328], [8.597491, 6.217606, 11.220101], [2.301739, 9.226234, 10.213427], [0.725069, 7.217535, 9.21441], [8.602046, 5.239472, 8.235393], [2.298423, 8.212456, 7.233279], [0.723443, 6.241687, 6.227141], [0.819797, 9.229534, 5.306619]]}, "relaxed_by_dft_angstrom": {"symbols": ["Mo", "Mo", "Mo", "Mo", "Mo", "Mo", "Mo", "Mo", "Mo", "Mo", "Mo", "Mo", "Mo", "Mo", "Mo", "Mo", "Mo", "Mo", "Mo", "Mo", "Mo", "Mo", "Mo", "Mo", "Mo", "Mo", "Mo", "Mo", "Mo", "Mo", "Mo", "Mo", "Mo", "Mo", "Mo", "Mo", "Mo", "Mo", "Mo", "Mo", "Mo", "Mo", "Mo", "Mo", "Mo", "Mo", "Mo", "Mo", "Mo", "Mo", "Mo", "Mo", "Mo", "Mo", "Mo", "Mo", "Mo", "Mo", "Mo", "Mo", "Mo", "Ti", "Mo", "Mo", "Mo", "Mo", "Mo", "Mo", "Mo", "Mo", "Mo", "Mo", "Mo", "Mo", "Mo", "Mo", "Mo", "Mo", "Mo", "Mo", "Mo", "Mo", "Mo", "Mo", "Mo", "Mo", "Mo", "Mo", "Mo", "Mo", "Mo", "Mo", "Mo", "Mo", "Mo", "Mo", "Mo", "Mo", "Mo", "Mo", "Mo", "Mo", "Mo", "Mo", "Mo", "Mo", "Mo", "Mo"], "cell": [[9.4533, 0.0, 0.0], [0.0, 9.964653, 0.0], [0.0, 0.0, 18.447028]], "positions": [[1.541008, 3.233065, 14.526833], [3.215173, 1.242879, 15.449686], [3.207428, 4.253317, 16.460042], [1.633644, 2.244157, 17.45789], [0.057361, 0.263752, 18.431889], [3.210886, 3.22931, 0.991563], [1.63252, 1.266837, 1.99462], [1.54303, 4.248843, 2.912585], [3.555582, 2.213028, 4.111955], [1.968296, 0.285334, 13.332605], [2.391635, 3.234734, 12.139718], [0.720001, 1.236217, 11.219078], [3.880316, 4.244937, 10.213469], [2.303046, 2.237449, 9.210713], [0.727556, 0.258188, 8.235478], [3.883822, 3.231872, 7.229607], [2.301159, 1.261353, 6.225776], [2.402365, 4.249128, 5.301195], [3.122305, 8.220866, 14.536326], [4.794411, 6.22388, 15.4517], [4.780098, 9.234655, 16.452544], [3.212294, 7.229581, 17.466223], [1.630909, 5.253512, 18.432217], [4.775256, 8.223052, 0.988751], [3.213037, 6.243212, 1.999619], [3.109552, 9.237566, 2.918893], [5.109415, 7.206835, 4.137886], [3.541167, 5.269457, 13.337848], [3.973168, 8.211635, 12.143288], [2.295405, 6.217422, 11.21696], [5.455626, 9.227942, 10.214693], [3.878168, 7.220097, 9.210693], [2.301601, 5.23885, 8.236416], [5.453281, 8.216124, 7.236009], [3.877845, 6.241111, 6.221274], [3.972884, 9.224211, 5.305567], [4.692447, 3.239274, 14.525201], [6.366162, 1.241085, 15.451573], [6.358079, 4.250369, 16.455296], [4.785238, 2.245814, 17.446619], [3.204299, 0.262297, 18.429995], [6.3594, 3.243344, 0.98758], [4.770791, 1.290594, 1.967977], [4.697956, 4.253608, 2.918298], [6.711146, 2.227561, 4.108732], [5.117671, 0.287307, 13.33442], [5.542737, 3.234266, 12.137764], [3.871054, 1.235396, 11.219754], [7.031989, 4.244709, 10.211701], [5.45441, 2.237278, 9.208059], [3.879807, 0.258382, 8.23499], [7.035332, 3.232388, 7.229735], [5.455692, 1.255325, 6.215769], [5.550488, 4.247749, 5.305267], [6.270861, 8.219152, 14.529891], [7.94359, 6.224306, 15.452314], [7.929942, 9.236698, 16.449186], [6.360538, 7.223825, 17.460095], [4.785041, 5.244199, 18.434652], [7.933079, 8.220739, 0.976957], [6.36564, 6.261469, 2.005022], [6.241322, 9.277251, 2.9522], [8.262079, 7.211548, 4.100442], [6.69404, 5.266737, 13.336941], [7.123102, 8.213789, 12.141198], [5.446253, 6.217906, 11.218052], [8.607551, 9.227074, 10.213261], [7.027952, 7.220522, 9.212713], [5.453221, 5.239908, 8.234708], [8.602035, 8.219698, 7.228917], [7.025262, 6.240007, 6.228563], [7.141505, 9.218806, 5.325469], [7.844347, 3.236141, 14.52725], [0.064195, 1.241316, 15.449452], [0.05568, 4.252019, 16.458761], [7.936342, 2.244742, 17.454188], [6.357973, 0.255959, 18.449495], [0.056304, 3.234461, 0.989753], [7.94059, 1.273934, 1.991189], [7.842852, 4.259737, 2.916098], [0.402389, 2.223073, 4.117215], [8.271927, 0.283626, 13.332117], [8.695022, 3.231771, 12.139205], [7.022404, 1.235575, 11.22011], [0.729269, 4.244813, 10.211017], [8.605044, 2.238462, 9.211113], [7.029293, 0.259505, 8.237997], [0.731104, 3.233508, 7.228542], [8.606042, 1.264249, 6.224787], [8.704623, 4.256991, 5.303389], [-0.030463, 8.217004, 14.536914], [1.643197, 6.224787, 15.440969], [1.629854, 9.232604, 16.458526], [0.055425, 7.228531, 17.467193], [7.932493, 5.243937, 18.436551], [1.632015, 8.222371, 0.992463], [0.065123, 6.24577, 1.998584], [-0.053132, 9.236014, 2.913776], [1.965939, 7.201805, 4.111693], [0.391153, 5.266722, 13.335638], [0.821603, 8.213241, 12.144785], [8.597244, 6.217026, 11.21835], [2.305116, 9.227505, 10.216914], [0.728014, 7.220966, 9.215418], [8.603512, 5.242842, 8.234207], [2.302605, 8.215923, 7.232459], [0.724925, 6.247149, 6.231566], [0.824779, 9.229943, 5.303515]]}}, {"cell": "Σ5(310) tilt boundary with one Ti", "site": "in place of one Mo, 0.0 Å from site 4, 14 neighbours at 2.64–3.27 Å and the next at 4.33", "energy_from_the_grain_eV": 0.139, "k_mesh": [4, 3, 2], "energy_eV": -534016.2348909797, "stress_GPa": [[3.3428, -0.0176, 0.0152], [-0.0176, 1.9574, -0.0611], [0.0152, -0.0611, 0.5267]], "total_site_moment_bohr_magnetons": 0.0, "start_made_by": "relaxation in the learned potential PET-OMat", "start_angstrom": {"symbols": ["Mo", "Mo", "Mo", "Mo", "Mo", "Mo", "Mo", "Mo", "Mo", "Mo", "Mo", "Mo", "Mo", "Mo", "Mo", "Mo", "Mo", "Mo", "Mo", "Mo", "Ti", "Mo", "Mo", "Mo", "Mo", "Mo", "Mo", "Mo", "Mo", "Mo", "Mo", "Mo", "Mo", "Mo", "Mo", "Mo", "Mo", "Mo", "Mo", "Mo", "Mo", "Mo", "Mo", "Mo", "Mo", "Mo", "Mo", "Mo", "Mo", "Mo", "Mo", "Mo", "Mo", "Mo", "Mo", "Mo", "Mo", "Mo", "Mo", "Mo", "Mo", "Mo", "Mo", "Mo", "Mo", "Mo", "Mo", "Mo", "Mo", "Mo", "Mo", "Mo", "Mo", "Mo", "Mo", "Mo", "Mo", "Mo", "Mo", "Mo", "Mo", "Mo", "Mo", "Mo", "Mo", "Mo", "Mo", "Mo", "Mo", "Mo", "Mo", "Mo", "Mo", "Mo", "Mo", "Mo", "Mo", "Mo", "Mo", "Mo", "Mo", "Mo", "Mo", "Mo", "Mo", "Mo", "Mo", "Mo"], "cell": [[9.4533, 0.0, 0.0], [0.0, 9.964653, 0.0], [0.0, 0.0, 18.447028]], "positions": [[1.546966, 3.2281, 14.536235], [3.211148, 1.250961, 15.442189], [3.212436, 4.253492, 16.457452], [1.636895, 2.246603, 17.458752], [0.065222, 0.262818, 18.433346], [3.210489, 3.243851, 0.98917], [1.639957, 1.267559, 1.989818], [1.546265, 4.253601, 2.910062], [3.543916, 2.220244, 4.111067], [1.965483, 0.283984, 13.334901], [2.392765, 3.232442, 12.140301], [0.720504, 1.236954, 11.219647], [3.877848, 4.245921, 10.212713], [2.300588, 2.238214, 9.212817], [0.724261, 0.258875, 8.236437], [3.876976, 3.234276, 7.233073], [2.296822, 1.26304, 6.226121], [2.3909, 4.251412, 5.306872], [3.099324, 8.211941, 14.517847], [4.78333, 6.235204, 15.451788], [4.798553, 9.243151, 16.454868], [3.207802, 7.223126, 17.460909], [1.640365, 5.253693, 18.431501], [4.785966, 8.225208, 0.980611], [3.216546, 6.25114, 1.999913], [3.118155, 9.237392, 2.918786], [5.119522, 7.20152, 4.109789], [3.542867, 5.260077, 13.333993], [3.971239, 8.213821, 12.140169], [2.298473, 6.218446, 11.220951], [5.454422, 9.227061, 10.216487], [3.874715, 7.221183, 9.21154], [2.299726, 5.241113, 8.235767], [5.453006, 8.216676, 7.234691], [3.872276, 6.244804, 6.226951], [3.966441, 9.233044, 5.308888], [4.697751, 3.242346, 14.532421], [6.371379, 1.251545, 15.442242], [6.359909, 4.254003, 16.457868], [4.786583, 2.233491, 17.453232], [3.21166, 0.267685, 18.444361], [6.35999, 3.243724, 0.989249], [4.791019, 1.269345, 1.998117], [4.696188, 4.255319, 2.914341], [6.695354, 2.219134, 4.109686], [5.114416, 0.28274, 13.34965], [5.544772, 3.229887, 12.139537], [3.871366, 1.237209, 11.220791], [7.028961, 4.245386, 10.212984], [5.450704, 2.237793, 9.21219], [3.875424, 0.25888, 8.236128], [7.028174, 3.234308, 7.233364], [5.448481, 1.262698, 6.226078], [5.542948, 4.250329, 5.307615], [6.262337, 8.222398, 14.516506], [7.934653, 6.224786, 15.446322], [7.933134, 9.235735, 16.458236], [6.368494, 7.222932, 17.460335], [4.788287, 5.244624, 18.434349], [7.937681, 8.22265, 0.990811], [6.367075, 6.250505, 1.999093], [6.267484, 9.235096, 2.918399], [8.27125, 7.201462, 4.110484], [6.694613, 5.258761, 13.335919], [7.121849, 8.208639, 12.145108], [5.448331, 6.217271, 11.220626], [8.605676, 9.227609, 10.21449], [7.026046, 7.22135, 9.212249], [5.45058, 5.240888, 8.235972], [8.603979, 8.21681, 7.234085], [7.023776, 6.245194, 6.226972], [7.117756, 9.232854, 5.307751], [7.847281, 3.23096, 14.533962], [0.06496, 1.238622, 15.451462], [0.059727, 4.2535, 16.457803], [7.938659, 2.247138, 17.456324], [6.37013, 0.267169, 18.441275], [0.058935, 3.238344, 0.989043], [7.938716, 1.267184, 1.987772], [7.847844, 4.253861, 2.910055], [0.393235, 2.221925, 4.113934], [8.273133, 0.283249, 13.337811], [8.695608, 3.231582, 12.140529], [7.023611, 1.234813, 11.222466], [0.726488, 4.245748, 10.212712], [8.601898, 2.238172, 9.212132], [7.026375, 0.258918, 8.236192], [0.725899, 3.234624, 7.232722], [8.59944, 1.262708, 6.225723], [8.693335, 4.250024, 5.306488], [-0.03697, 8.217649, 14.532271], [1.632965, 6.219075, 15.450482], [1.648728, 9.234335, 16.455646], [0.061215, 7.228862, 17.457872], [7.937744, 5.252471, 18.430734], [1.634395, 8.223424, 0.991048], [0.064981, 6.251161, 1.996009], [-0.032705, 9.239343, 2.915194], [1.968309, 7.201592, 4.110425], [0.391973, 5.268017, 13.332957], [0.819803, 8.214272, 12.145357], [8.600337, 6.218065, 11.220013], [2.303398, 9.228613, 10.214178], [0.724067, 7.221925, 9.212807], [8.601885, 5.241077, 8.235504], [2.30173, 8.216755, 7.233956], [0.721002, 6.244858, 6.227074], [0.815403, 9.232442, 5.308203]]}, "relaxed_by_dft_angstrom": {"symbols": ["Mo", "Mo", "Mo", "Mo", "Mo", "Mo", "Mo", "Mo", "Mo", "Mo", "Mo", "Mo", "Mo", "Mo", "Mo", "Mo", "Mo", "Mo", "Mo", "Mo", "Ti", "Mo", "Mo", "Mo", "Mo", "Mo", "Mo", "Mo", "Mo", "Mo", "Mo", "Mo", "Mo", "Mo", "Mo", "Mo", "Mo", "Mo", "Mo", "Mo", "Mo", "Mo", "Mo", "Mo", "Mo", "Mo", "Mo", "Mo", "Mo", "Mo", "Mo", "Mo", "Mo", "Mo", "Mo", "Mo", "Mo", "Mo", "Mo", "Mo", "Mo", "Mo", "Mo", "Mo", "Mo", "Mo", "Mo", "Mo", "Mo", "Mo", "Mo", "Mo", "Mo", "Mo", "Mo", "Mo", "Mo", "Mo", "Mo", "Mo", "Mo", "Mo", "Mo", "Mo", "Mo", "Mo", "Mo", "Mo", "Mo", "Mo", "Mo", "Mo", "Mo", "Mo", "Mo", "Mo", "Mo", "Mo", "Mo", "Mo", "Mo", "Mo", "Mo", "Mo", "Mo", "Mo", "Mo", "Mo"], "cell": [[9.4533, 0.0, 0.0], [0.0, 9.964653, 0.0], [0.0, 0.0, 18.447028]], "positions": [[1.542666, 3.23363, 14.535338], [3.211262, 1.255523, 15.43991], [3.20943, 4.255107, 16.452937], [1.635511, 2.248195, 17.45918], [0.06349, 0.262589, 18.43274], [3.209344, 3.246219, 0.987417], [1.641922, 1.265804, 1.990066], [1.544425, 4.248993, 2.911965], [3.545831, 2.21731, 4.111576], [1.964358, 0.283949, 13.336492], [2.395502, 3.231185, 12.142803], [0.719098, 1.235218, 11.220426], [3.879206, 4.244363, 10.215052], [2.300953, 2.238377, 9.21312], [0.72539, 0.259774, 8.235972], [3.878938, 3.235431, 7.232096], [2.294831, 1.263571, 6.226846], [2.394508, 4.251005, 5.303915], [3.102678, 8.207187, 14.513655], [4.782272, 6.237702, 15.453396], [4.79171, 9.243745, 16.455415], [3.20507, 7.220339, 17.465636], [1.639307, 5.255915, 18.431025], [4.783117, 8.225303, 0.982423], [3.219233, 6.249405, 2.002913], [3.116982, 9.235791, 2.921951], [5.119963, 7.201198, 4.111375], [3.543615, 5.266261, 13.33186], [3.970152, 8.213631, 12.140502], [2.295636, 6.21649, 11.217301], [5.455938, 9.226882, 10.218388], [3.876173, 7.220784, 9.211165], [2.300605, 5.241231, 8.234681], [5.455293, 8.218012, 7.234408], [3.870855, 6.244782, 6.227643], [3.967565, 9.23144, 5.307589], [4.696059, 3.242097, 14.530621], [6.375348, 1.250956, 15.438643], [6.356792, 4.253332, 16.456998], [4.786301, 2.236115, 17.453456], [3.208438, 0.272892, 18.445837], [6.358169, 3.244141, 0.989975], [4.792503, 1.267934, 1.996524], [4.694002, 4.252354, 2.916581], [6.695759, 2.216256, 4.109592], [5.108864, 0.276114, 13.353133], [5.548942, 3.230726, 12.141431], [3.869069, 1.236537, 11.223425], [7.030764, 4.244877, 10.214824], [5.451668, 2.237043, 9.212778], [3.876382, 0.259714, 8.236264], [7.029747, 3.235239, 7.232647], [5.446164, 1.262931, 6.226809], [5.545863, 4.249721, 5.30497], [6.269467, 8.214029, 14.518525], [7.937185, 6.224778, 15.447311], [7.927072, 9.236553, 16.45682], [6.372168, 7.220892, 17.461922], [4.78742, 5.248712, 18.435488], [7.935402, 8.223715, 0.992793], [6.368393, 6.248733, 2.00156], [6.267066, 9.232928, 2.917566], [8.272026, 7.201769, 4.112003], [6.69492, 5.260943, 13.333991], [7.121147, 8.210357, 12.145485], [5.446787, 6.216159, 11.21911], [8.606703, 9.22796, 10.215919], [7.027262, 7.220907, 9.211364], [5.451598, 5.240776, 8.235413], [8.605807, 8.218204, 7.233352], [7.022486, 6.245237, 6.226293], [7.119801, 9.231762, 5.306002], [7.846095, 3.2317, 14.534091], [0.066561, 1.240283, 15.451896], [0.056639, 4.252896, 16.457675], [7.936457, 2.249606, 17.457815], [6.370142, 0.27033, 18.442067], [0.057214, 3.235999, 0.989621], [7.942464, 1.267, 1.987314], [7.845122, 4.25308, 2.914251], [0.394178, 2.22004, 4.115359], [8.270904, 0.283745, 13.337049], [8.696279, 3.232096, 12.142552], [7.022411, 1.234041, 11.220814], [0.727976, 4.244247, 10.215163], [8.603223, 2.238376, 9.21164], [7.027961, 0.259707, 8.235217], [0.727746, 3.235883, 7.232383], [8.597098, 1.263543, 6.226736], [8.696635, 4.248673, 5.305318], [-0.040295, 8.221174, 14.527407], [1.634294, 6.222254, 15.448631], [1.651213, 9.234135, 16.45195], [0.060628, 7.231185, 17.455409], [7.93741, 5.255022, 18.433302], [1.631716, 8.223235, 0.991193], [0.066919, 6.249883, 1.992309], [-0.032323, 9.239715, 2.915528], [1.96708, 7.200977, 4.110253], [0.392373, 5.267371, 13.332461], [0.822478, 8.21432, 12.144783], [8.597379, 6.217046, 11.218988], [2.305122, 9.228, 10.213022], [0.725342, 7.221457, 9.212684], [8.602851, 5.2416, 8.234614], [2.303537, 8.217161, 7.233417], [0.719757, 6.245304, 6.227723], [0.816825, 9.231991, 5.306886]]}}, {"cell": "clean Σ5(210) tilt boundary", "k_mesh": [4, 5, 2], "energy_eV": -417259.3642981963, "stress_GPa": [[2.1112, -0.0, -0.0], [-0.0, 2.8849, 0.6803], [-0.0, 0.6803, 0.0646]], "total_site_moment_bohr_magnetons": 0.0, "start_made_by": "relaxation in the learned potential PET-OMat", "start_angstrom": {"symbols": ["Mo", "Mo", "Mo", "Mo", "Mo", "Mo", "Mo", "Mo", "Mo", "Mo", "Mo", "Mo", "Mo", "Mo", "Mo", "Mo", "Mo", "Mo", "Mo", "Mo", "Mo", "Mo", "Mo", "Mo", "Mo", "Mo", "Mo", "Mo", "Mo", "Mo", "Mo", "Mo", "Mo", "Mo", "Mo", "Mo", "Mo", "Mo", "Mo", "Mo", "Mo", "Mo", "Mo", "Mo", "Mo", "Mo", "Mo", "Mo", "Mo", "Mo", "Mo", "Mo", "Mo", "Mo", "Mo", "Mo", "Mo", "Mo", "Mo", "Mo", "Mo", "Mo", "Mo", "Mo", "Mo", "Mo", "Mo", "Mo", "Mo", "Mo", "Mo", "Mo", "Mo", "Mo", "Mo", "Mo", "Mo", "Mo", "Mo", "Mo", "Mo", "Mo", "Mo", "Mo"], "cell": [[9.4533, 0.0, 0.0], [0.0, 7.046074, -0.0], [0.0, -3.053299, 20.233088]], "positions": [[2.997783, 3.640136, 15.778866], [1.420515, 1.489416, 16.31053], [2.972782, -0.55738, 17.06934], [1.408091, 4.330616, 17.81642], [2.986838, 2.212335, 18.487894], [1.411616, 0.116367, 19.184777], [2.984653, -1.9943, 19.892651], [1.409103, 5.977842, 0.371061], [2.987166, 3.867176, 1.078935], [1.411288, 1.771207, 1.775817], [2.983641, -0.347074, 2.447291], [1.397232, 4.540922, 3.194372], [2.996065, 2.494126, 3.953182], [1.422233, 0.343406, 4.484846], [1.345103, -1.209489, 15.034734], [1.476311, 3.193314, 13.77445], [9.368434, 0.974636, 13.608447], [1.586668, -1.137845, 12.573951], [9.403434, 3.758377, 11.776877], [1.529087, 1.619054, 11.233586], [9.423526, -0.430827, 10.546249], [1.545776, 4.414369, 9.717463], [9.406837, 2.364488, 9.030125], [1.525684, 0.225165, 8.486834], [0.011118, 5.121387, 7.689761], [1.490684, 3.008906, 6.655264], [9.354061, 0.790228, 6.489261], [2.920653, 5.193031, 5.228978], [6.148883, 3.640136, 15.778866], [4.571615, 1.489416, 16.31053], [6.123882, -0.55738, 17.06934], [4.559191, 4.330616, 17.81642], [6.137938, 2.212335, 18.487894], [4.562716, 0.116367, 19.184777], [6.135753, -1.9943, 19.892651], [4.560203, 5.977842, 0.371061], [6.138266, 3.867176, 1.078935], [4.562388, 1.771207, 1.775817], [6.134741, -0.347074, 2.447291], [4.548332, 4.540922, 3.194372], [6.147165, 2.494126, 3.953182], [4.573333, 0.343406, 4.484846], [4.496203, -1.209489, 15.034734], [4.627411, 3.193314, 13.77445], [3.066234, 0.974636, 13.608447], [4.737768, -1.137845, 12.573951], [3.101234, 3.758377, 11.776877], [4.680187, 1.619054, 11.233586], [3.121326, -0.430827, 10.546249], [4.696876, 4.414369, 9.717463], [3.104637, 2.364488, 9.030125], [4.676784, 0.225165, 8.486834], [3.162218, 5.121387, 7.689761], [4.641784, 3.008906, 6.655264], [3.051861, 0.790228, 6.489261], [6.071753, 5.193031, 5.228978], [9.299983, 3.640136, 15.778866], [7.722715, 1.489416, 16.31053], [9.274982, -0.55738, 17.06934], [7.710291, 4.330616, 17.81642], [9.289038, 2.212335, 18.487894], [7.713816, 0.116367, 19.184777], [9.286853, -1.9943, 19.892651], [7.711303, 5.977842, 0.371061], [9.289366, 3.867176, 1.078935], [7.713488, 1.771207, 1.775817], [9.285841, -0.347074, 2.447291], [7.699432, 4.540922, 3.194372], [9.298265, 2.494126, 3.953182], [7.724433, 0.343406, 4.484846], [7.647303, -1.209489, 15.034734], [7.778511, 3.193314, 13.77445], [6.217334, 0.974636, 13.608447], [7.888868, -1.137845, 12.573951], [6.252334, 3.758377, 11.776877], [7.831287, 1.619054, 11.233586], [6.272426, -0.430827, 10.546249], [7.847976, 4.414369, 9.717463], [6.255737, 2.364488, 9.030125], [7.827884, 0.225165, 8.486834], [6.313318, 5.121387, 7.689761], [7.792884, 3.008906, 6.655264], [6.202961, 0.790228, 6.489261], [9.222853, 5.193031, 5.228978]]}, "relaxed_by_dft_angstrom": {"symbols": ["Mo", "Mo", "Mo", "Mo", "Mo", "Mo", "Mo", "Mo", "Mo", "Mo", "Mo", "Mo", "Mo", "Mo", "Mo", "Mo", "Mo", "Mo", "Mo", "Mo", "Mo", "Mo", "Mo", "Mo", "Mo", "Mo", "Mo", "Mo", "Mo", "Mo", "Mo", "Mo", "Mo", "Mo", "Mo", "Mo", "Mo", "Mo", "Mo", "Mo", "Mo", "Mo", "Mo", "Mo", "Mo", "Mo", "Mo", "Mo", "Mo", "Mo", "Mo", "Mo", "Mo", "Mo", "Mo", "Mo", "Mo", "Mo", "Mo", "Mo", "Mo", "Mo", "Mo", "Mo", "Mo", "Mo", "Mo", "Mo", "Mo", "Mo", "Mo", "Mo", "Mo", "Mo", "Mo", "Mo", "Mo", "Mo", "Mo", "Mo", "Mo", "Mo", "Mo", "Mo"], "cell": [[9.4533, 0.0, 0.0], [0.0, 7.046074, 0.0], [0.0, -3.053299, 20.233088]], "positions": [[2.954539, 3.603822, 15.80185], [1.395892, 1.450351, 16.31299], [2.915157, -0.58458, 17.067866], [1.364966, 4.325785, 17.814678], [2.950247, 2.198098, 18.488725], [1.375812, 0.106427, 19.184645], [2.944017, -1.994581, 19.902513], [1.368467, 5.978123, 0.361198], [2.951362, 3.877115, 1.079066], [1.374697, 1.785444, 1.774987], [2.940516, -0.342243, 2.449033], [1.339607, 4.568123, 3.195846], [2.971442, 2.533191, 3.950722], [1.378989, 0.37972, 4.461862], [1.226199, -1.214053, 15.004457], [1.498674, 3.257589, 13.785637], [9.393061, 1.011698, 13.588055], [1.709827, -1.13447, 12.574357], [9.481789, 3.753177, 11.771745], [1.596245, 1.622353, 11.228971], [9.508416, -0.436899, 10.548384], [1.630666, 4.420441, 9.715327], [9.473995, 2.361189, 9.034741], [1.604039, 0.230365, 8.491966], [0.134277, 5.118012, 7.689355], [1.515311, 2.971844, 6.675657], [9.376424, 0.725953, 6.478075], [2.801749, 5.197595, 5.259254], [6.105639, 3.603822, 15.80185], [4.546992, 1.450351, 16.31299], [6.066257, -0.58458, 17.067866], [4.516066, 4.325785, 17.814678], [6.101347, 2.198098, 18.488725], [4.526912, 0.106427, 19.184645], [6.095117, -1.994581, 19.902513], [4.519567, 5.978123, 0.361198], [6.102462, 3.877115, 1.079066], [4.525797, 1.785444, 1.774987], [6.091616, -0.342243, 2.449033], [4.490707, 4.568123, 3.195846], [6.122542, 2.533191, 3.950722], [4.530089, 0.37972, 4.461862], [4.377299, -1.214053, 15.004457], [4.649774, 3.257589, 13.785637], [3.090861, 1.011698, 13.588055], [4.860927, -1.13447, 12.574357], [3.179589, 3.753177, 11.771745], [4.747345, 1.622353, 11.228971], [3.206216, -0.436899, 10.548384], [4.781766, 4.420441, 9.715327], [3.171795, 2.361189, 9.034741], [4.755139, 0.230365, 8.491966], [3.285377, 5.118012, 7.689355], [4.666411, 2.971844, 6.675657], [3.074224, 0.725953, 6.478075], [5.952849, 5.197595, 5.259254], [9.256739, 3.603822, 15.80185], [7.698092, 1.450351, 16.31299], [9.217357, -0.58458, 17.067866], [7.667166, 4.325785, 17.814678], [9.252447, 2.198098, 18.488725], [7.678012, 0.106427, 19.184645], [9.246217, -1.994581, 19.902513], [7.670667, 5.978123, 0.361198], [9.253562, 3.877115, 1.079066], [7.676897, 1.785444, 1.774987], [9.242716, -0.342243, 2.449033], [7.641807, 4.568123, 3.195846], [9.273642, 2.533191, 3.950722], [7.681189, 0.37972, 4.461862], [7.528399, -1.214053, 15.004457], [7.800874, 3.257589, 13.785637], [6.241961, 1.011698, 13.588055], [8.012027, -1.13447, 12.574357], [6.330689, 3.753177, 11.771745], [7.898445, 1.622353, 11.228971], [6.357316, -0.436899, 10.548384], [7.932866, 4.420441, 9.715327], [6.322895, 2.361189, 9.034741], [7.906239, 0.230365, 8.491966], [6.436477, 5.118012, 7.689355], [7.817511, 2.971844, 6.675657], [6.225324, 0.725953, 6.478075], [9.103949, 5.197595, 5.259254]]}}, {"cell": "Σ5(210) tilt boundary with one Ti", "site": "in place of one Mo, 0.2 Å from site 2, 16 neighbours at 2.81–3.62 Å and the next at 4.53", "energy_from_the_grain_eV": 0.005, "k_mesh": [4, 5, 2], "energy_eV": -414797.02857973194, "stress_GPa": [[1.8524, -0.0057, 0.2158], [-0.0057, 2.492, 0.6439], [0.2158, 0.6439, -0.1469]], "total_site_moment_bohr_magnetons": 0.0, "start_made_by": "relaxation in the learned potential PET-OMat", "start_angstrom": {"symbols": ["Mo", "Mo", "Mo", "Mo", "Mo", "Mo", "Mo", "Mo", "Mo", "Mo", "Mo", "Mo", "Mo", "Mo", "Mo", "Mo", "Mo", "Mo", "Mo", "Mo", "Mo", "Mo", "Mo", "Mo", "Mo", "Mo", "Mo", "Mo", "Mo", "Mo", "Mo", "Mo", "Mo", "Mo", "Mo", "Mo", "Mo", "Mo", "Mo", "Mo", "Mo", "Mo", "Mo", "Mo", "Mo", "Mo", "Mo", "Mo", "Mo", "Mo", "Mo", "Mo", "Mo", "Ti", "Mo", "Mo", "Mo", "Mo", "Mo", "Mo", "Mo", "Mo", "Mo", "Mo", "Mo", "Mo", "Mo", "Mo", "Mo", "Mo", "Mo", "Mo", "Mo", "Mo", "Mo", "Mo", "Mo", "Mo", "Mo", "Mo", "Mo", "Mo", "Mo", "Mo"], "cell": [[9.4533, 0.0, 0.0], [0.0, 7.046074, 0.0], [0.0, -3.053299, 20.233088]], "positions": [[2.990302, 3.598277, 15.811559], [1.433319, 1.446224, 16.31865], [2.976026, -0.591703, 17.080154], [1.414575, 4.318697, 17.824123], [2.997143, 2.189995, 18.495246], [1.42281, 0.099455, 19.192483], [2.993131, -2.003297, 19.910106], [1.417783, 5.971185, 0.366529], [3.00066, 3.869733, 1.084487], [1.423891, 1.778559, 1.783867], [2.991779, -0.357206, 2.452647], [1.398191, 4.561891, 3.194367], [2.992495, 2.511251, 3.938968], [1.416806, 0.377551, 4.469882], [1.338624, -1.21442, 15.019742], [1.480809, 3.274344, 13.792857], [9.36039, 1.023931, 13.587247], [1.580655, -1.116693, 12.583561], [9.414082, 3.767343, 11.78102], [1.527323, 1.639284, 11.232045], [9.420615, -0.427295, 10.553492], [1.542503, 4.432753, 9.729114], [9.402858, 2.370017, 9.047452], [1.537652, 0.239105, 8.503338], [0.005618, 5.117157, 7.690187], [1.496146, 2.962505, 6.728818], [9.358094, 0.713677, 6.489152], [2.867593, 5.207346, 5.270567], [6.141294, 3.598277, 15.811559], [4.584474, 1.446099, 16.317651], [6.126808, -0.591703, 17.080154], [4.565925, 4.317492, 17.824809], [6.147812, 2.189995, 18.495246], [4.573268, 0.098772, 19.192168], [6.143705, -2.003297, 19.910106], [4.568418, 5.966365, 0.371708], [6.145876, 3.869733, 1.084487], [4.572477, 1.773292, 1.779981], [6.140071, -0.357206, 2.452647], [4.551417, 4.549729, 3.232937], [6.176453, 2.511251, 3.938968], [4.565798, 0.36882, 4.468147], [4.490074, -1.213326, 15.01871], [4.631444, 3.277819, 13.794135], [3.058279, 1.026297, 13.586335], [4.732268, -1.119092, 12.579962], [3.112679, 3.768285, 11.7815], [4.676208, 1.640715, 11.236449], [3.119078, -0.422873, 10.563667], [4.693965, 4.432828, 9.714655], [3.09251, 2.372224, 9.037621], [4.687432, 0.25993, 8.506363], [3.138323, 5.141266, 7.712078], [4.63374, 3.026022, 6.425198], [3.055919, 0.692225, 6.484226], [6.112555, 5.207346, 5.270567], [9.292448, 3.598136, 15.811392], [7.735629, 1.446224, 16.31865], [9.278067, -0.591135, 17.079604], [7.717275, 4.318697, 17.824123], [9.299127, 2.190011, 18.495314], [7.723727, 0.099455, 19.192483], [9.295068, -2.001853, 19.909456], [7.719053, 5.971185, 0.366529], [9.299918, 3.870782, 1.085188], [7.721063, 1.778559, 1.783867], [9.292575, -0.348075, 2.453357], [7.704644, 4.561891, 3.194367], [9.311124, 2.529473, 3.959453], [7.71479, 0.377551, 4.469882], [7.641524, -1.21442, 15.019742], [7.782079, 3.274344, 13.792857], [6.209201, 1.026297, 13.586335], [7.883882, -1.116693, 12.583561], [6.262185, 3.768285, 11.7815], [7.825093, 1.639284, 11.232045], [6.268852, -0.422873, 10.563667], [7.845428, 4.432753, 9.729114], [6.259906, 2.372224, 9.037621], [7.837212, 0.239105, 8.503338], [6.326213, 5.141266, 7.712078], [7.771334, 2.962505, 6.728818], [6.206969, 0.692225, 6.484226], [9.216724, 5.192266, 5.255419]]}, "relaxed_by_dft_angstrom": {"symbols": ["Mo", "Mo", "Mo", "Mo", "Mo", "Mo", "Mo", "Mo", "Mo", "Mo", "Mo", "Mo", "Mo", "Mo", "Mo", "Mo", "Mo", "Mo", "Mo", "Mo", "Mo", "Mo", "Mo", "Mo", "Mo", "Mo", "Mo", "Mo", "Mo", "Mo", "Mo", "Mo", "Mo", "Mo", "Mo", "Mo", "Mo", "Mo", "Mo", "Mo", "Mo", "Mo", "Mo", "Mo", "Mo", "Mo", "Mo", "Mo", "Mo", "Mo", "Mo", "Mo", "Mo", "Ti", "Mo", "Mo", "Mo", "Mo", "Mo", "Mo", "Mo", "Mo", "Mo", "Mo", "Mo", "Mo", "Mo", "Mo", "Mo", "Mo", "Mo", "Mo", "Mo", "Mo", "Mo", "Mo", "Mo", "Mo", "Mo", "Mo", "Mo", "Mo", "Mo", "Mo"], "cell": [[9.4533, 0.0, 0.0], [0.0, 7.046074, 0.0], [0.0, -3.053299, 20.233088]], "positions": [[2.952306, 3.613919, 15.805897], [1.389447, 1.458228, 16.318806], [2.908183, -0.57755, 17.074923], [1.356817, 4.330514, 17.818648], [2.943783, 2.203649, 18.494397], [1.370851, 0.111864, 19.189213], [2.93848, -1.993063, 19.907309], [1.365697, 5.982062, 0.36491], [2.949436, 3.877214, 1.080145], [1.374535, 1.790023, 1.780229], [2.946659, -0.350827, 2.454557], [1.353934, 4.57207, 3.19196], [2.954775, 2.516705, 3.934613], [1.384022, 0.377442, 4.464798], [1.222508, -1.210946, 15.013978], [1.501269, 3.24645, 13.792931], [9.401474, 1.007262, 13.604063], [1.720536, -1.133231, 12.586683], [9.490444, 3.753798, 11.781942], [1.607077, 1.623053, 11.234642], [9.517593, -0.44276, 10.558568], [1.632552, 4.417434, 9.73703], [9.479068, 2.352731, 9.045749], [1.609253, 0.219043, 8.504574], [0.122101, 5.105303, 7.695761], [1.529564, 2.954022, 6.733644], [9.383442, 0.717849, 6.487646], [2.791499, 5.204372, 5.280437], [6.102427, 3.614214, 15.804679], [4.539963, 1.457977, 16.317664], [6.058965, -0.576476, 17.072768], [4.508959, 4.329345, 17.821668], [6.093845, 2.204205, 18.492833], [4.519865, 0.110975, 19.190343], [6.08936, -1.991157, 19.90349], [4.514993, 5.978948, 0.371245], [6.096236, 3.879409, 1.078425], [4.522825, 1.783585, 1.77504], [6.095958, -0.344389, 2.445128], [4.500297, 4.552294, 3.234599], [6.150195, 2.523882, 3.932486], [4.541075, 0.388509, 4.467221], [4.372687, -1.210336, 15.015672], [4.653111, 3.245654, 13.792765], [3.101621, 1.008449, 13.595216], [4.871137, -1.136515, 12.581648], [3.189412, 3.757391, 11.786264], [4.756237, 1.623806, 11.240275], [3.216578, -0.435716, 10.567564], [4.782987, 4.416845, 9.70885], [3.165881, 2.354723, 9.053249], [4.756794, 0.255472, 8.496743], [3.234765, 5.147194, 7.715264], [4.659777, 3.040065, 6.52059], [3.074404, 0.68991, 6.479602], [6.06318, 5.236969, 5.259013], [9.253622, 3.614698, 15.806226], [7.691922, 1.458646, 16.318556], [9.209657, -0.575211, 17.071642], [7.660316, 4.330856, 17.818191], [9.245866, 2.204164, 18.492982], [7.670688, 0.112324, 19.187468], [9.240994, -1.990526, 19.903403], [7.665955, 5.984746, 0.361686], [9.250145, 3.880866, 1.082508], [7.671355, 1.790418, 1.777239], [9.247731, -0.340513, 2.45109], [7.654701, 4.5706, 3.179049], [9.281142, 2.54486, 3.96279], [7.693082, 0.382599, 4.462327], [7.528449, -1.212491, 15.015631], [7.804296, 3.246908, 13.790911], [6.249286, 1.00653, 13.595384], [8.02059, -1.134, 12.588112], [6.336369, 3.754703, 11.783521], [7.906621, 1.618739, 11.234007], [6.366215, -0.44108, 10.563022], [7.937933, 4.413315, 9.736699], [6.338314, 2.354098, 9.050899], [7.909378, 0.213252, 8.501134], [6.441258, 5.118135, 7.701899], [7.812018, 2.951454, 6.718062], [6.23161, 0.697212, 6.477183], [9.130901, 5.187255, 5.267704]]}}, {"cell": "Σ5(210) tilt boundary with one Ti", "site": "in place of one Mo, 0.1 Å from site 7, 14 neighbours at 2.68–3.26 Å and the next at 4.18", "energy_from_the_grain_eV": 0.073, "k_mesh": [4, 5, 2], "energy_eV": -414796.96040122956, "stress_GPa": [[2.0567, 0.0282, 0.0841], [0.0282, 2.8367, 0.6899], [0.0841, 0.6899, -0.1399]], "total_site_moment_bohr_magnetons": 0.0, "start_made_by": "relaxation in the learned potential PET-OMat", "start_angstrom": {"symbols": ["Mo", "Mo", "Mo", "Mo", "Mo", "Mo", "Mo", "Mo", "Mo", "Mo", "Mo", "Mo", "Ti", "Mo", "Mo", "Mo", "Mo", "Mo", "Mo", "Mo", "Mo", "Mo", "Mo", "Mo", "Mo", "Mo", "Mo", "Mo", "Mo", "Mo", "Mo", "Mo", "Mo", "Mo", "Mo", "Mo", "Mo", "Mo", "Mo", "Mo", "Mo", "Mo", "Mo", "Mo", "Mo", "Mo", "Mo", "Mo", "Mo", "Mo", "Mo", "Mo", "Mo", "Mo", "Mo", "Mo", "Mo", "Mo", "Mo", "Mo", "Mo", "Mo", "Mo", "Mo", "Mo", "Mo", "Mo", "Mo", "Mo", "Mo", "Mo", "Mo", "Mo", "Mo", "Mo", "Mo", "Mo", "Mo", "Mo", "Mo", "Mo", "Mo", "Mo", "Mo"], "cell": [[9.4533, 0.0, 0.0], [0.0, 7.046074, 0.0], [0.0, -3.053299, 20.233088]], "positions": [[2.956113, 3.603019, 15.809676], [1.396542, 1.448777, 16.314988], [2.916345, -0.586393, 17.072875], [1.36748, 4.32599, 17.818855], [2.95244, 2.194843, 18.496673], [1.378645, 0.107204, 19.184244], [2.946077, -1.994323, 19.906758], [1.371864, 5.97744, 0.357527], [2.953678, 3.871525, 1.099857], [1.371947, 1.781886, 1.773747], [2.942049, -0.323761, 2.457514], [1.334271, 4.581629, 3.182935], [2.982744, 2.539046, 4.016124], [1.373235, 0.373134, 4.474864], [1.223896, -1.209702, 15.006427], [1.502314, 3.264891, 13.791197], [9.396642, 1.019058, 13.591328], [1.714393, -1.130632, 12.579819], [9.48515, 3.756993, 11.778036], [1.598572, 1.624082, 11.236348], [9.5116, -0.434619, 10.555389], [1.632966, 4.422365, 9.721162], [9.477116, 2.363488, 9.043654], [1.604478, 0.229088, 8.500387], [0.132547, 5.122327, 7.695226], [1.509278, 2.966117, 6.715035], [9.373339, 0.736713, 6.488024], [2.801568, 5.193818, 5.250834], [6.107434, 3.603678, 15.809388], [4.549069, 1.448847, 16.314997], [6.067595, -0.588164, 17.079133], [4.516918, 4.326151, 17.818873], [6.103534, 2.198133, 18.493433], [4.529135, 0.107316, 19.184228], [6.09406, -1.995166, 19.91634], [4.520734, 5.977263, 0.357491], [6.106211, 3.877011, 1.079138], [4.536116, 1.781483, 1.772216], [6.091441, -0.352538, 2.455003], [4.504496, 4.583713, 3.1822], [6.118632, 2.530227, 3.943511], [4.537141, 0.374718, 4.47578], [4.378754, -1.210164, 15.006266], [4.65216, 3.26487, 13.790783], [3.094223, 1.017514, 13.592604], [4.863433, -1.13072, 12.57907], [3.182524, 3.754437, 11.775992], [4.749121, 1.624051, 11.235025], [3.209386, -0.437724, 10.551707], [4.782748, 4.421736, 9.719075], [3.174359, 2.355113, 9.041843], [4.758001, 0.228141, 8.497411], [3.289286, 5.105331, 7.685379], [4.675774, 2.958985, 6.704339], [3.07276, 0.697955, 6.474766], [5.943649, 5.208779, 5.263466], [9.257778, 3.603729, 15.809698], [7.699689, 1.446954, 16.314196], [9.218685, -0.588275, 17.079309], [7.668764, 4.322643, 17.816465], [9.254494, 2.198094, 18.493764], [7.680461, 0.106318, 19.18782], [9.251172, -1.995004, 19.916264], [7.672972, 5.976508, 0.367174], [9.254811, 3.87708, 1.079814], [7.679676, 1.788777, 1.77903], [9.246254, -0.352203, 2.454318], [7.644488, 4.567905, 3.206973], [9.287189, 2.528872, 3.942191], [7.683053, 0.382122, 4.467269], [7.52778, -1.208786, 15.006236], [7.803381, 3.266277, 13.791567], [6.245195, 1.0191, 13.592302], [8.01539, -1.129853, 12.581855], [6.332865, 3.756646, 11.777393], [7.900395, 1.625696, 11.236796], [6.359761, -0.434663, 10.554131], [7.934265, 4.423968, 9.722986], [6.325345, 2.363176, 9.042136], [7.908417, 0.232727, 8.500561], [6.441724, 5.119881, 7.693711], [7.819573, 2.976645, 6.678526], [6.233076, 0.735316, 6.487649], [9.118566, 5.209801, 5.258655]]}, "relaxed_by_dft_angstrom": {"symbols": ["Mo", "Mo", "Mo", "Mo", "Mo", "Mo", "Mo", "Mo", "Mo", "Mo", "Mo", "Mo", "Ti", "Mo", "Mo", "Mo", "Mo", "Mo", "Mo", "Mo", "Mo", "Mo", "Mo", "Mo", "Mo", "Mo", "Mo", "Mo", "Mo", "Mo", "Mo", "Mo", "Mo", "Mo", "Mo", "Mo", "Mo", "Mo", "Mo", "Mo", "Mo", "Mo", "Mo", "Mo", "Mo", "Mo", "Mo", "Mo", "Mo", "Mo", "Mo", "Mo", "Mo", "Mo", "Mo", "Mo", "Mo", "Mo", "Mo", "Mo", "Mo", "Mo", "Mo", "Mo", "Mo", "Mo", "Mo", "Mo", "Mo", "Mo", "Mo", "Mo", "Mo", "Mo", "Mo", "Mo", "Mo", "Mo", "Mo", "Mo", "Mo", "Mo", "Mo", "Mo"], "cell": [[9.4533, 0.0, 0.0], [0.0, 7.046074, 0.0], [0.0, -3.053299, 20.233088]], "positions": [[2.952434, 3.609095, 15.809041], [1.390398, 1.45137, 16.308238], [2.907626, -0.581581, 17.07146], [1.35795, 4.328349, 17.818359], [2.9424, 2.197874, 18.494653], [1.368168, 0.110037, 19.179922], [2.936223, -1.996256, 19.901142], [1.363433, 5.97741, 0.359286], [2.945586, 3.863725, 1.098012], [1.361615, 1.777418, 1.767624], [2.937726, -0.326314, 2.457057], [1.33394, 4.579034, 3.182175], [2.985066, 2.54268, 4.014753], [1.37592, 0.359399, 4.476546], [1.218221, -1.212905, 15.00472], [1.506442, 3.256783, 13.790513], [9.397428, 1.017581, 13.603778], [1.722501, -1.131711, 12.581428], [9.493669, 3.759302, 11.780021], [1.611121, 1.623951, 11.239414], [9.522319, -0.431527, 10.55919], [1.644014, 4.424314, 9.729172], [9.48709, 2.363279, 9.046911], [1.612407, 0.228524, 8.505787], [0.136706, 5.129385, 7.701271], [1.518003, 2.987164, 6.742525], [9.37931, 0.752422, 6.483709], [2.822888, 5.187512, 5.251807], [6.104199, 3.608829, 15.809992], [4.54395, 1.449825, 16.309247], [6.058291, -0.584652, 17.080327], [4.506501, 4.328817, 17.81704], [6.093185, 2.198954, 18.495073], [4.519271, 0.109322, 19.180353], [6.085292, -1.99654, 19.912467], [4.511812, 5.978765, 0.355091], [6.098837, 3.873403, 1.07795], [4.529332, 1.778226, 1.765886], [6.087366, -0.354211, 2.453806], [4.501369, 4.585625, 3.167129], [6.106505, 2.52758, 3.949558], [4.538674, 0.365109, 4.476958], [4.370807, -1.213824, 15.002641], [4.659376, 3.255727, 13.789532], [3.095646, 1.01401, 13.600241], [4.874916, -1.131058, 12.579044], [3.19267, 3.756667, 11.778781], [4.761266, 1.624008, 11.232508], [3.221283, -0.43718, 10.553129], [4.792896, 4.420774, 9.718999], [3.184266, 2.353687, 9.04192], [4.764122, 0.222251, 8.492486], [3.285744, 5.107563, 7.690459], [4.688955, 2.965353, 6.711626], [3.064922, 0.697492, 6.46823], [5.954894, 5.207269, 5.26528], [9.254041, 3.609785, 15.810258], [7.694722, 1.445175, 16.303443], [9.211651, -0.585213, 17.080965], [7.659119, 4.324313, 17.81622], [9.245321, 2.199234, 18.495582], [7.670595, 0.11107, 19.186476], [9.240264, -1.996861, 19.913726], [7.66461, 5.97934, 0.369133], [9.245283, 3.873081, 1.079397], [7.670911, 1.791707, 1.777164], [9.240606, -0.355211, 2.453607], [7.642446, 4.56816, 3.210076], [9.286422, 2.524999, 3.947815], [7.686457, 0.381144, 4.464941], [7.519974, -1.207904, 15.002324], [7.807302, 3.261543, 13.791852], [6.245131, 1.017136, 13.592544], [8.022736, -1.128985, 12.584715], [6.342751, 3.758331, 11.776373], [7.911676, 1.626523, 11.236362], [6.369874, -0.43374, 10.551466], [7.946733, 4.426272, 9.720634], [6.336461, 2.3616, 9.040975], [7.916082, 0.233972, 8.495582], [6.440532, 5.116145, 7.690955], [7.831292, 2.977141, 6.679888], [6.24122, 0.737474, 6.484163], [9.110037, 5.200097, 5.266843]]}}, {"cell": "Σ5(210) tilt boundary with one Ti", "site": "in place of one Mo, 0.0 Å from site 11, 14 neighbours at 2.65–3.22 Å and the next at 4.17", "energy_from_the_grain_eV": 0.095, "k_mesh": [4, 5, 2], "energy_eV": -414796.9387374077, "stress_GPa": [[2.1936, 0.0253, 0.0112], [0.0253, 2.8901, 0.5395], [0.0112, 0.5395, 0.2342]], "total_site_moment_bohr_magnetons": 0.0, "start_made_by": "relaxation in the learned potential PET-OMat", "start_angstrom": {"symbols": ["Mo", "Mo", "Mo", "Mo", "Mo", "Mo", "Mo", "Mo", "Mo", "Mo", "Ti", "Mo", "Mo", "Mo", "Mo", "Mo", "Mo", "Mo", "Mo", "Mo", "Mo", "Mo", "Mo", "Mo", "Mo", "Mo", "Mo", "Mo", "Mo", "Mo", "Mo", "Mo", "Mo", "Mo", "Mo", "Mo", "Mo", "Mo", "Mo", "Mo", "Mo", "Mo", "Mo", "Mo", "Mo", "Mo", "Mo", "Mo", "Mo", "Mo", "Mo", "Mo", "Mo", "Mo", "Mo", "Mo", "Mo", "Mo", "Mo", "Mo", "Mo", "Mo", "Mo", "Mo", "Mo", "Mo", "Mo", "Mo", "Mo", "Mo", "Mo", "Mo", "Mo", "Mo", "Mo", "Mo", "Mo", "Mo", "Mo", "Mo", "Mo", "Mo", "Mo", "Mo"], "cell": [[9.4533, 0.0, 0.0], [0.0, 7.046074, 0.0], [0.0, -3.053299, 20.233088]], "positions": [[2.956608, 3.592305, 15.812597], [1.398367, 1.436916, 16.313849], [2.916555, -0.602783, 17.082696], [1.367828, 4.312607, 17.820665], [2.953133, 2.181538, 18.49404], [1.38009, 0.091185, 19.186462], [2.946895, -2.016079, 19.927619], [1.367772, 5.957367, 0.360034], [2.954738, 3.874271, 1.091006], [1.370887, 1.777009, 1.77539], [2.943495, -0.361304, 2.471037], [1.342333, 4.548106, 3.213869], [2.976273, 2.499437, 3.942863], [1.37733, 0.367588, 4.48225], [1.225316, -1.21359, 15.005766], [1.501546, 3.273902, 13.791286], [9.396584, 1.026624, 13.586178], [1.709915, -1.116516, 12.578729], [9.483176, 3.770713, 11.777439], [1.597071, 1.63989, 11.232072], [9.509259, -0.418901, 10.549874], [1.631279, 4.438604, 9.718625], [9.475111, 2.379909, 9.038593], [1.604953, 0.248776, 8.494202], [0.134424, 5.140121, 7.694066], [1.514527, 2.992471, 6.677226], [9.375059, 0.758646, 6.477994], [2.814533, 5.210634, 5.24995], [6.107129, 3.59025, 15.817151], [4.549014, 1.437211, 16.313945], [6.067874, -0.598569, 17.080541], [4.518184, 4.312749, 17.820759], [6.101348, 2.183031, 18.506088], [4.529329, 0.091132, 19.186019], [6.099284, -2.010816, 19.911648], [4.527927, 5.957127, 0.35966], [6.10355, 3.855213, 1.090959], [4.536615, 1.776585, 1.77447], [6.082034, -0.356286, 2.458832], [4.501798, 4.546258, 3.213429], [6.12795, 2.525083, 3.952832], [4.537968, 0.36749, 4.482316], [4.375918, -1.212887, 15.005776], [4.653944, 3.274631, 13.791256], [3.094283, 1.027091, 13.584918], [4.861654, -1.116622, 12.578866], [3.181148, 3.770927, 11.777792], [4.748336, 1.639809, 11.23196], [3.20711, -0.419752, 10.550521], [4.780259, 4.438334, 9.7179], [3.172477, 2.379186, 9.040712], [4.7545, 0.248467, 8.493955], [3.283813, 5.136209, 7.691889], [4.665677, 2.989555, 6.669595], [3.074206, 0.751676, 6.486276], [5.97158, 5.201215, 5.263024], [9.258881, 3.590342, 15.817156], [7.700468, 1.435296, 16.309805], [9.218868, -0.598587, 17.08042], [7.6698, 4.312621, 17.823405], [9.258043, 2.182866, 18.50617], [7.681533, 0.092629, 19.191708], [9.247987, -2.010748, 19.911619], [7.674113, 5.966568, 0.370674], [9.259073, 3.855437, 1.09131], [7.68039, 1.771167, 1.781699], [9.259421, -0.356007, 2.458488], [7.648556, 4.553589, 3.205514], [9.276975, 2.525323, 3.952913], [7.684335, 0.366046, 4.469555], [7.526775, -1.215119, 15.005301], [7.804527, 3.275853, 13.79125], [6.245379, 1.027108, 13.587326], [8.012425, -1.116067, 12.578518], [6.332411, 3.770493, 11.777274], [7.899325, 1.640025, 11.233401], [6.358274, -0.418885, 10.549539], [7.932756, 4.437012, 9.719025], [6.323327, 2.379508, 9.038003], [7.906324, 0.248238, 8.496558], [6.434405, 5.139767, 7.694789], [7.816429, 2.990684, 6.676312], [6.226256, 0.753765, 6.477286], [9.104182, 5.201757, 5.263315]]}, "relaxed_by_dft_angstrom": {"symbols": ["Mo", "Mo", "Mo", "Mo", "Mo", "Mo", "Mo", "Mo", "Mo", "Mo", "Ti", "Mo", "Mo", "Mo", "Mo", "Mo", "Mo", "Mo", "Mo", "Mo", "Mo", "Mo", "Mo", "Mo", "Mo", "Mo", "Mo", "Mo", "Mo", "Mo", "Mo", "Mo", "Mo", "Mo", "Mo", "Mo", "Mo", "Mo", "Mo", "Mo", "Mo", "Mo", "Mo", "Mo", "Mo", "Mo", "Mo", "Mo", "Mo", "Mo", "Mo", "Mo", "Mo", "Mo", "Mo", "Mo", "Mo", "Mo", "Mo", "Mo", "Mo", "Mo", "Mo", "Mo", "Mo", "Mo", "Mo", "Mo", "Mo", "Mo", "Mo", "Mo", "Mo", "Mo", "Mo", "Mo", "Mo", "Mo", "Mo", "Mo", "Mo", "Mo", "Mo", "Mo"], "cell": [[9.4533, 0.0, 0.0], [0.0, 7.046074, 0.0], [0.0, -3.053299, 20.233088]], "positions": [[2.955456, 3.592317, 15.815303], [1.393993, 1.436426, 16.310922], [2.908188, -0.599241, 17.078092], [1.359495, 4.314235, 17.823032], [2.94284, 2.180013, 18.496708], [1.368886, 0.091427, 19.185472], [2.936025, -2.019817, 19.922461], [1.355594, 5.95573, 0.363151], [2.943356, 3.867297, 1.093385], [1.357044, 1.774643, 1.774533], [2.931966, -0.363189, 2.468537], [1.329813, 4.538754, 3.212728], [2.963447, 2.493972, 3.94754], [1.368416, 0.355828, 4.48252], [1.216746, -1.221344, 15.002234], [1.512088, 3.266083, 13.791948], [9.398333, 1.027186, 13.588859], [1.720471, -1.113055, 12.579075], [9.497224, 3.77859, 11.778887], [1.614913, 1.646019, 11.233179], [9.524442, -0.412082, 10.552464], [1.649663, 4.444876, 9.714967], [9.489453, 2.388639, 9.040187], [1.61743, 0.25646, 8.49796], [0.148088, 5.147955, 7.693156], [1.520552, 2.996058, 6.670346], [9.377135, 0.773792, 6.483937], [2.820149, 5.205263, 5.240577], [6.105963, 3.590212, 15.819132], [4.547259, 1.436221, 16.311018], [6.060399, -0.598297, 17.081839], [4.509744, 4.315225, 17.822441], [6.090451, 2.181916, 18.509711], [4.519659, 0.091864, 19.185996], [6.088683, -2.013286, 19.910353], [4.51928, 5.955908, 0.360001], [6.092166, 3.8474, 1.091172], [4.526786, 1.773004, 1.773518], [6.070802, -0.361384, 2.461283], [4.494824, 4.530935, 3.209377], [6.117549, 2.514011, 3.955307], [4.536778, 0.355172, 4.484682], [4.371528, -1.22048, 15.003358], [4.664065, 3.267732, 13.791569], [3.096852, 1.024854, 13.589639], [4.87146, -1.112132, 12.579482], [3.194762, 3.778264, 11.77727], [4.764806, 1.645987, 11.232311], [3.221835, -0.413278, 10.54889], [4.798866, 4.443751, 9.713143], [3.186944, 2.387315, 9.035797], [4.767219, 0.254045, 8.495569], [3.299759, 5.142752, 7.681728], [4.673167, 2.995637, 6.661653], [3.070629, 0.75118, 6.484146], [5.951073, 5.195479, 5.267186], [9.258278, 3.590544, 15.819885], [7.696565, 1.433837, 16.305866], [9.210544, -0.597923, 17.080767], [7.661111, 4.314196, 17.824471], [9.248674, 2.182207, 18.510336], [7.671231, 0.094232, 19.195736], [9.236734, -2.01297, 19.910555], [7.663149, 5.965257, 0.373991], [9.246153, 3.847938, 1.091877], [7.66974, 1.767696, 1.785935], [9.247405, -0.361184, 2.45989], [7.637251, 4.54283, 3.208455], [9.26685, 2.514695, 3.954755], [7.678992, 0.351425, 4.473951], [7.518455, -1.216405, 14.998967], [7.816357, 3.276555, 13.792173], [6.247329, 1.029153, 13.586407], [8.021387, -1.110777, 12.578375], [6.345725, 3.778846, 11.779196], [7.915878, 1.647071, 11.236744], [6.372188, -0.412633, 10.549517], [7.95167, 4.443687, 9.717732], [6.338522, 2.387414, 9.038465], [7.919498, 0.254586, 8.501412], [6.453521, 5.146658, 7.692903], [7.822831, 2.994455, 6.661468], [6.228839, 0.763394, 6.48165], [9.101814, 5.196801, 5.266587]]}}], "run_times": ["r²SCAN equation of state in the DFT code (1 atoms): 13 s on 16 vCPUs (Intel Xeon).", "vibrations with the learned potential PET-OMat (128 atoms): 84 s on 16 vCPUs (AMD EPYC).", "search for sites, and vibrations, with the learned potential PET-OMat, 4 runs (84 to 128 atoms): 145 to 255 s each on 16 vCPUs (AMD EPYC).", "r²SCAN relaxation, 10 runs (84 to 128 atoms): 46 to 1,811 s each on 16 vCPUs (AMD EPYC, Intel Xeon).", "search for the boundary's structure with the learned potential PET-OMat, 3 runs (84 to 108 atoms): 34 to 50 s each on 16 vCPUs (AMD EPYC).", "r²SCAN relaxation, 4 runs (96 atoms): 144 to 683 s each on 60 vCPUs (AMD EPYC)."]}